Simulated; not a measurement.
{"material": "Pb in Au at 650 K", "family": "solutes at the grain boundaries of liners, plugs and other chip metals", "design": {"metal": "Au", "solute": "Pb", "kelvin": 650}, "subject": "A solute's segregation to high-angle grain boundaries of a metal", "method": "The DFT code: r²SCAN with PAW at 420 eV and Gaussian smearing of 0.2 eV, extrapolated to none, with spin where the host is Co, and a starting spin on solutes that may keep one. One solute lies in a crystal of 96 to 128 atoms, or at one of three high-angle boundaries in a periodic bicrystal of 80 to 112. The learned potential PET-OMat (or PET-MAD, for Ti, and for O and F in Co, Mo and W) picks up to four sites at each, and DFT relaxes them. The boundaries' widths, the harmonic vibrations and the thermal expansion come from such a potential. White and Coghlan's isotherm combines the sites. Each energy is corrected, from DFT's stress, for the strain that the cell would release if the grain could swell or the boundary widen. The boundary's stiffness is the potential's.", "check_against_measurements": {"summary": "No usable free energy of one solute was found measured in any of these metals, so the checks are on others. On fourteen pairs in Cu, Ni, Al, Pt and Nb, the change between two solutes was 0.28 eV off, against 0.46 for predicting no change, and on ten in Fe it was 0.55 against 0.35, mostly since P and S were 1.1 and 0.7 eV too strong, with nearly every large change in the right direction. The measured values were about 0.6 of ours, so the error grows with the strength. Four pairs in hcp metals were checked, which is too few for a verdict. Ca and Y in Mg (−0.37 and −0.25 eV) were near the −0.32 and −0.27 that we derived from single boundaries' profiles (Mouhib 2024, whose own value from the peak is about −0.16, and Robson 2016). Co and Cr in Zr were too strong by 1.2 and 0.5 eV, against tracer diffusion's −0.07 and 0 (Corvalán Moya 2007), and the cause is unchecked. In an as-grown Ru film, which needn't be at equilibrium, one impurity that segregates in our calculation wasn't enriched at the boundaries (Wang and co-workers). Nothing checks the deepest site or the added volume, and the clean boundaries' energies, which the reports print, failed a check against hot metals, by threefold in W and Mo.", "properties": {"free energy of segregation to the boundaries": {"bar": "unchecked", "least_change_taken_as_resolved": "0.7 eV"}}, "failed": {"a clean boundary's energy": "an error in a change of 0.60 in the logarithm, against a bar of 0.30 and 0.50 for predicting no change"}}, "limits": "Three ordered boundaries stand for a polycrystal's. The sites fill independently, so solutes neither attract nor repel one another, beyond their own images 5 to 10 Å away. Whether the solute would dissolve or precipitate isn't tested. A site is set aside if the boundary rebuilds around it and stays so without the solute. In the small cell one grain can slide about 1 Å towards a solute. Such sites are kept, and their number is rough. A solute with no preference comes out near −0.05 eV, since the sites that are counted can make several monolayers. The boundaries in Ti, hcp Co and Au include twins or other boundaries of low energy, since some that are more general rebuild in the potential. r²SCAN in the DFT code gives hcp Co a fault of −75 mJ/m², against a measured 27 (Korner 1983), and magnetises Pd, which is held nonmagnetic here. The causes are unchecked. A solute with spin starts from one state in each cell, and no lower one is sought. In test cells of non-magnetic metals, of which only Cu's had a grain boundary, other starts lowered none by more than 0.13 eV, except Co in Au (0.7 eV). At the twist boundaries of Ti and hcp Co, the k-mesh lacks some of the cell's symmetry along its long axis, which the DFT code may warn of. The effect wasn't measured.", "values": [{"property": "volume that one dissolved atom adds", "value": 10.129, "unit": "Å³"}, {"property": "free energy of segregation to the boundaries", "value": -0.576, "unit": "eV"}, {"property": "segregation energy at the deepest site that was calculated", "value": -0.729, "unit": "eV"}], "free_energy_of_segregation_eV_by_kelvin": {"400": -0.585, "500": -0.581, "600": -0.578, "700": -0.576, "800": -0.575, "900": -0.577}, "report": "Au is fcc here, with a = 4.124 Å and a bulk modulus of 153 GPa.\nIn the grain, Pb (in place of one Au, 12 neighbours at 3.00 Å and the next at 4.11) changes the volume by +10.13 Å³, or +58% of one Au atom's. The learned potential PET-OMat relaxed that cell, and r²SCAN's forces on it were too small to ask for a further step.\nThe energy to move one Pb from the grain to each site, without vibrations, so that a negative one attracts it. The learned potential PET-OMat picked and first relaxed these sites, and r²SCAN in the DFT code relaxed them further wherever its forces asked for that. A site's number names a place in that clean boundary, and is the same for every solute in this metal. Its count can take in other sites that are nearly alike.\n  Σ9(221) tilt, clean 0.28 J/m² at 0 K:\n    -0.45 eV, counted as 7.8 sites/nm² (in place of one Au, 0.4 Å from site 3, with like sites only 2.92 Å apart, 11 neighbours at 2.79–3.28 Å and the next at 3.67)\n    -0.31 eV, counted as 3.9 sites/nm² (in place of one Au, 0.4 Å from site 4, with like sites only 2.92 Å apart, 13 neighbours at 2.90–3.72 Å and the next at 4.27)\n    -0.25 eV, counted as 7.8 sites/nm² (in place of one Au, 0.3 Å from site 6, with like sites only 2.92 Å apart, 11 neighbours at 2.88–3.27 Å and the next at 3.82)\n  Σ11(113) tilt, clean 0.12 J/m² at 0 K:\n    -0.30 eV, counted as 7.1 sites/nm² (in place of one Au, 0.1 Å from site 3, with like sites only 2.92 Å apart, 12 neighbours at 2.96–3.10 Å and the next at 4.07)\n    -0.28 eV, counted as 14.2 sites/nm² (in place of one Au, 0.2 Å from site 1, with like sites only 2.75 Å apart, 11 neighbours at 2.80–3.11 Å and the next at 3.91)\n    -0.08 eV, counted as 21.3 sites/nm² (in place of one Au, 0.1 Å from site 2, with like sites only 2.92 Å apart, 12 neighbours at 2.94–3.05 Å and the next at 4.05)\n  Σ5(100) twist, clean 0.32 J/m² at 0 K:\n    -0.73 eV, counted as 4.7 sites/nm² (in place of one Au, 0.0 Å from site 2, 12 neighbours at 3.03–3.17 Å and the next at 4.03)\n    -0.60 eV, counted as 18.8 sites/nm² (in place of one Au, 0.3 Å from site 1, with like sites only 2.70 Å apart, 11 neighbours at 2.77–3.42 Å and the next at 3.75)\n    -0.24 eV, counted as 14.1 sites/nm² (in place of one Au, 0.5 Å from site 3, 12 neighbours at 2.85–3.30 Å and the next at 3.82)\n    Sites set aside, since the metal stayed rebuilt in the potential once the solute was gone: 3.\nTo the three boundaries together, at 650 K and a quarter of a monolayer, the free energy of segregation is -0.58 eV. It would be -0.58 without the vibrations and thermal expansion, which are the learned potential's, on the structures that it relaxed.", "cells": [{"cell": "clean grain", "dft_version": "0.2.0", "k_mesh": [6, 6, 6], "energy_eV": -1421658.4147126144, "stress_GPa": [[-0.0061, 0.0, 0.0], [0.0, -0.0061, 0.0], [0.0, 0.0, -0.0061]], "total_site_moment_bohr_magnetons": 0.0, "start_made_by": "the ideal lattice", "start_angstrom": {"symbols": ["Au", "Au", "Au", "Au", "Au", "Au", "Au", "Au", "Au", "Au", "Au", "Au", "Au", "Au", "Au", "Au", "Au", "Au", "Au", "Au", "Au", "Au", "Au", "Au", "Au", "Au", "Au", "Au", "Au", "Au", "Au", "Au", "Au", "Au", "Au", "Au", "Au", "Au", "Au", "Au", "Au", "Au", "Au", "Au", "Au", "Au", "Au", "Au", "Au", "Au", "Au", "Au", "Au", "Au", "Au", "Au", "Au", "Au", "Au", "Au", "Au", "Au", "Au", "Au", "Au", "Au", "Au", "Au", "Au", "Au", "Au", "Au", "Au", "Au", "Au", "Au", "Au", "Au", "Au", "Au", "Au", "Au", "Au", "Au", "Au", "Au", "Au", "Au", "Au", "Au", "Au", "Au", "Au", "Au", "Au", "Au", "Au", "Au", "Au", "Au", "Au", "Au", "Au", "Au", "Au", "Au", "Au", "Au"], "cell": [[12.3729, 0.0, 0.0], [0.0, 12.3729, 0.0], [0.0, 0.0, 12.3729]], "positions": [[0.0, 0.0, 0.0], [0.0, 2.06215, 2.06215], [2.06215, 0.0, 2.06215], [2.06215, 2.06215, 0.0], [0.0, 0.0, 4.1243], [0.0, 2.06215, 6.18645], [2.06215, 0.0, 6.18645], [2.06215, 2.06215, 4.1243], [0.0, 0.0, 8.2486], [0.0, 2.06215, 10.31075], [2.06215, 0.0, 10.31075], [2.06215, 2.06215, 8.2486], [0.0, 4.1243, 0.0], [0.0, 6.18645, 2.06215], [2.06215, 4.1243, 2.06215], [2.06215, 6.18645, 0.0], [0.0, 4.1243, 4.1243], [0.0, 6.18645, 6.18645], [2.06215, 4.1243, 6.18645], [2.06215, 6.18645, 4.1243], [0.0, 4.1243, 8.2486], [0.0, 6.18645, 10.31075], [2.06215, 4.1243, 10.31075], [2.06215, 6.18645, 8.2486], [0.0, 8.2486, 0.0], [0.0, 10.31075, 2.06215], [2.06215, 8.2486, 2.06215], [2.06215, 10.31075, 0.0], [0.0, 8.2486, 4.1243], [0.0, 10.31075, 6.18645], [2.06215, 8.2486, 6.18645], [2.06215, 10.31075, 4.1243], [0.0, 8.2486, 8.2486], [0.0, 10.31075, 10.31075], [2.06215, 8.2486, 10.31075], [2.06215, 10.31075, 8.2486], [4.1243, 0.0, 0.0], [4.1243, 2.06215, 2.06215], [6.18645, 0.0, 2.06215], [6.18645, 2.06215, 0.0], [4.1243, 0.0, 4.1243], [4.1243, 2.06215, 6.18645], [6.18645, 0.0, 6.18645], [6.18645, 2.06215, 4.1243], [4.1243, 0.0, 8.2486], [4.1243, 2.06215, 10.31075], [6.18645, 0.0, 10.31075], [6.18645, 2.06215, 8.2486], [4.1243, 4.1243, 0.0], [4.1243, 6.18645, 2.06215], [6.18645, 4.1243, 2.06215], [6.18645, 6.18645, 0.0], [4.1243, 4.1243, 4.1243], [4.1243, 6.18645, 6.18645], [6.18645, 4.1243, 6.18645], [6.18645, 6.18645, 4.1243], [4.1243, 4.1243, 8.2486], [4.1243, 6.18645, 10.31075], [6.18645, 4.1243, 10.31075], [6.18645, 6.18645, 8.2486], [4.1243, 8.2486, 0.0], [4.1243, 10.31075, 2.06215], [6.18645, 8.2486, 2.06215], [6.18645, 10.31075, 0.0], [4.1243, 8.2486, 4.1243], [4.1243, 10.31075, 6.18645], [6.18645, 8.2486, 6.18645], [6.18645, 10.31075, 4.1243], [4.1243, 8.2486, 8.2486], [4.1243, 10.31075, 10.31075], [6.18645, 8.2486, 10.31075], [6.18645, 10.31075, 8.2486], [8.2486, 0.0, 0.0], [8.2486, 2.06215, 2.06215], [10.31075, 0.0, 2.06215], [10.31075, 2.06215, 0.0], [8.2486, 0.0, 4.1243], [8.2486, 2.06215, 6.18645], [10.31075, 0.0, 6.18645], [10.31075, 2.06215, 4.1243], [8.2486, 0.0, 8.2486], [8.2486, 2.06215, 10.31075], [10.31075, 0.0, 10.31075], [10.31075, 2.06215, 8.2486], [8.2486, 4.1243, 0.0], [8.2486, 6.18645, 2.06215], [10.31075, 4.1243, 2.06215], [10.31075, 6.18645, 0.0], [8.2486, 4.1243, 4.1243], [8.2486, 6.18645, 6.18645], [10.31075, 4.1243, 6.18645], [10.31075, 6.18645, 4.1243], [8.2486, 4.1243, 8.2486], [8.2486, 6.18645, 10.31075], [10.31075, 4.1243, 10.31075], [10.31075, 6.18645, 8.2486], [8.2486, 8.2486, 0.0], [8.2486, 10.31075, 2.06215], [10.31075, 8.2486, 2.06215], [10.31075, 10.31075, 0.0], [8.2486, 8.2486, 4.1243], [8.2486, 10.31075, 6.18645], [10.31075, 8.2486, 6.18645], [10.31075, 10.31075, 4.1243], [8.2486, 8.2486, 8.2486], [8.2486, 10.31075, 10.31075], [10.31075, 8.2486, 10.31075], [10.31075, 10.31075, 8.2486]]}, "relaxed_by_dft_angstrom": {"symbols": ["Au", "Au", "Au", "Au", "Au", "Au", "Au", "Au", "Au", "Au", "Au", "Au", "Au", "Au", "Au", "Au", "Au", "Au", "Au", "Au", "Au", "Au", "Au", "Au", "Au", "Au", "Au", "Au", "Au", "Au", "Au", "Au", "Au", "Au", "Au", "Au", "Au", "Au", "Au", "Au", "Au", "Au", "Au", "Au", "Au", "Au", "Au", "Au", "Au", "Au", "Au", "Au", "Au", "Au", "Au", "Au", "Au", "Au", "Au", "Au", "Au", "Au", "Au", "Au", "Au", "Au", "Au", "Au", "Au", "Au", "Au", "Au", "Au", "Au", "Au", "Au", "Au", "Au", "Au", "Au", "Au", "Au", "Au", "Au", "Au", "Au", "Au", "Au", "Au", "Au", "Au", "Au", "Au", "Au", "Au", "Au", "Au", "Au", "Au", "Au", "Au", "Au", "Au", "Au", "Au", "Au", "Au", "Au"], "cell": [[12.3729, 0.0, 0.0], [0.0, 12.3729, 0.0], [0.0, 0.0, 12.3729]], "positions": [[0.0, 0.0, 0.0], [0.0, 2.06215, 2.06215], [2.06215, 0.0, 2.06215], [2.06215, 2.06215, 0.0], [0.0, 0.0, 4.1243], [0.0, 2.06215, 6.18645], [2.06215, 0.0, 6.18645], [2.06215, 2.06215, 4.1243], [0.0, 0.0, 8.2486], [0.0, 2.06215, 10.31075], [2.06215, 0.0, 10.31075], [2.06215, 2.06215, 8.2486], [0.0, 4.1243, 0.0], [0.0, 6.18645, 2.06215], [2.06215, 4.1243, 2.06215], [2.06215, 6.18645, 0.0], [0.0, 4.1243, 4.1243], [0.0, 6.18645, 6.18645], [2.06215, 4.1243, 6.18645], [2.06215, 6.18645, 4.1243], [0.0, 4.1243, 8.2486], [0.0, 6.18645, 10.31075], [2.06215, 4.1243, 10.31075], [2.06215, 6.18645, 8.2486], [0.0, 8.2486, 0.0], [0.0, 10.31075, 2.06215], [2.06215, 8.2486, 2.06215], [2.06215, 10.31075, 0.0], [0.0, 8.2486, 4.1243], [0.0, 10.31075, 6.18645], [2.06215, 8.2486, 6.18645], [2.06215, 10.31075, 4.1243], [0.0, 8.2486, 8.2486], [0.0, 10.31075, 10.31075], [2.06215, 8.2486, 10.31075], [2.06215, 10.31075, 8.2486], [4.1243, 0.0, 0.0], [4.1243, 2.06215, 2.06215], [6.18645, 0.0, 2.06215], [6.18645, 2.06215, 0.0], [4.1243, 0.0, 4.1243], [4.1243, 2.06215, 6.18645], [6.18645, 0.0, 6.18645], [6.18645, 2.06215, 4.1243], [4.1243, 0.0, 8.2486], [4.1243, 2.06215, 10.31075], [6.18645, 0.0, 10.31075], [6.18645, 2.06215, 8.2486], [4.1243, 4.1243, 0.0], [4.1243, 6.18645, 2.06215], [6.18645, 4.1243, 2.06215], [6.18645, 6.18645, 0.0], [4.1243, 4.1243, 4.1243], [4.1243, 6.18645, 6.18645], [6.18645, 4.1243, 6.18645], [6.18645, 6.18645, 4.1243], [4.1243, 4.1243, 8.2486], [4.1243, 6.18645, 10.31075], [6.18645, 4.1243, 10.31075], [6.18645, 6.18645, 8.2486], [4.1243, 8.2486, 0.0], [4.1243, 10.31075, 2.06215], [6.18645, 8.2486, 2.06215], [6.18645, 10.31075, 0.0], [4.1243, 8.2486, 4.1243], [4.1243, 10.31075, 6.18645], [6.18645, 8.2486, 6.18645], [6.18645, 10.31075, 4.1243], [4.1243, 8.2486, 8.2486], [4.1243, 10.31075, 10.31075], [6.18645, 8.2486, 10.31075], [6.18645, 10.31075, 8.2486], [8.2486, 0.0, 0.0], [8.2486, 2.06215, 2.06215], [10.31075, 0.0, 2.06215], [10.31075, 2.06215, 0.0], [8.2486, 0.0, 4.1243], [8.2486, 2.06215, 6.18645], [10.31075, 0.0, 6.18645], [10.31075, 2.06215, 4.1243], [8.2486, 0.0, 8.2486], [8.2486, 2.06215, 10.31075], [10.31075, 0.0, 10.31075], [10.31075, 2.06215, 8.2486], [8.2486, 4.1243, 0.0], [8.2486, 6.18645, 2.06215], [10.31075, 4.1243, 2.06215], [10.31075, 6.18645, 0.0], [8.2486, 4.1243, 4.1243], [8.2486, 6.18645, 6.18645], [10.31075, 4.1243, 6.18645], [10.31075, 6.18645, 4.1243], [8.2486, 4.1243, 8.2486], [8.2486, 6.18645, 10.31075], [10.31075, 4.1243, 10.31075], [10.31075, 6.18645, 8.2486], [8.2486, 8.2486, 0.0], [8.2486, 10.31075, 2.06215], [10.31075, 8.2486, 2.06215], [10.31075, 10.31075, 0.0], [8.2486, 8.2486, 4.1243], [8.2486, 10.31075, 6.18645], [10.31075, 8.2486, 6.18645], [10.31075, 10.31075, 4.1243], [8.2486, 8.2486, 8.2486], [8.2486, 10.31075, 10.31075], [10.31075, 8.2486, 10.31075], [10.31075, 10.31075, 8.2486]]}}, {"cell": "grain with one Pb", "site": "in place of one Au, 12 neighbours at 3.00 Å and the next at 4.11", "energy_from_the_grain_eV": 0.0, "k_mesh": [6, 6, 6], "energy_eV": -1420415.2465698575, "stress_GPa": [[-0.8232, 0.0, -0.0], [0.0, -0.8232, -0.0], [-0.0, -0.0, -0.8232]], "total_site_moment_bohr_magnetons": 0.0, "start_made_by": "relaxation in the learned potential PET-OMat", "start_angstrom": {"symbols": ["Pb", "Au", "Au", "Au", "Au", "Au", "Au", "Au", "Au", "Au", "Au", "Au", "Au", "Au", "Au", "Au", "Au", "Au", "Au", "Au", "Au", "Au", "Au", "Au", "Au", "Au", "Au", "Au", "Au", "Au", "Au", "Au", "Au", "Au", "Au", "Au", "Au", "Au", "Au", "Au", "Au", "Au", "Au", "Au", "Au", "Au", "Au", "Au", "Au", "Au", "Au", "Au", "Au", "Au", "Au", "Au", "Au", "Au", "Au", "Au", "Au", "Au", "Au", "Au", "Au", "Au", "Au", "Au", "Au", "Au", "Au", "Au", "Au", "Au", "Au", "Au", "Au", "Au", "Au", "Au", "Au", "Au", "Au", "Au", "Au", "Au", "Au", "Au", "Au", "Au", "Au", "Au", "Au", "Au", "Au", "Au", "Au", "Au", "Au", "Au", "Au", "Au", "Au", "Au", "Au", "Au", "Au", "Au"], "cell": [[12.3729, 0.0, 0.0], [0.0, 12.3729, 0.0], [0.0, 0.0, 12.3729]], "positions": [[0.001142, 0.002503, 0.005775], [0.001142, 2.122847, 2.126119], [2.121485, 0.002503, 2.126119], [2.121485, 2.122847, 0.005775], [0.001142, 0.002503, 4.116742], [0.001142, 2.059505, 6.192225], [2.058143, 0.002503, 6.192225], [2.072444, 2.073805, 4.146013], [0.001142, 0.002503, 8.267708], [0.001142, 2.122847, 10.258332], [2.121485, 0.002503, 10.258332], [2.072444, 2.073805, 8.238437], [0.001142, 4.11347, 0.005775], [0.001142, 6.188953, 2.062777], [2.072444, 4.142741, 2.077077], [2.058143, 6.188953, 0.005775], [0.001142, 4.153828, 4.1571], [0.001142, 6.188953, 6.192225], [2.070006, 4.129851, 6.192225], [2.070006, 6.188953, 4.133123], [0.001142, 4.153828, 8.22735], [0.001142, 6.188953, 10.321673], [2.072444, 4.142741, 10.307373], [2.070006, 6.188953, 8.251327], [0.001142, 8.264436, 0.005775], [0.001142, 10.25506, 2.126119], [2.072444, 8.235165, 2.077077], [2.121485, 10.25506, 0.005775], [0.001142, 8.224078, 4.1571], [0.001142, 10.318401, 6.192225], [2.070006, 8.248055, 6.192225], [2.072444, 10.304101, 4.146013], [0.001142, 8.224078, 8.22735], [0.001142, 10.25506, 10.258332], [2.072444, 8.235165, 10.307373], [2.072444, 10.304101, 8.238437], [4.112108, 0.002503, 0.005775], [4.14138, 2.073805, 2.077077], [6.187592, 0.002503, 2.062777], [6.187592, 2.059505, 0.005775], [4.152467, 0.002503, 4.1571], [4.12849, 2.071367, 6.192225], [6.187592, 0.002503, 6.192225], [6.187592, 2.071367, 4.133123], [4.152467, 0.002503, 8.22735], [4.14138, 2.073805, 10.307373], [6.187592, 0.002503, 10.321673], [6.187592, 2.071367, 8.251327], [4.152467, 4.153828, 0.005775], [4.12849, 6.188953, 2.074639], [6.187592, 4.129851, 2.074639], [6.187592, 6.188953, 0.005775], [4.129008, 4.13037, 4.133642], [4.129096, 6.188953, 6.192225], [6.187592, 4.130457, 6.192225], [6.187592, 6.188953, 4.133729], [4.129008, 4.13037, 8.250809], [4.12849, 6.188953, 10.309811], [6.187592, 4.129851, 10.309811], [6.187592, 6.188953, 8.250721], [4.152467, 8.224078, 0.005775], [4.14138, 10.304101, 2.077077], [6.187592, 8.248055, 2.074639], [6.187592, 10.318401, 0.005775], [4.129008, 8.247536, 4.133642], [4.12849, 10.306539, 6.192225], [6.187592, 8.247449, 6.192225], [6.187592, 10.306539, 4.133123], [4.129008, 8.247536, 8.250809], [4.14138, 10.304101, 10.307373], [6.187592, 8.248055, 10.309811], [6.187592, 10.306539, 8.251327], [8.263075, 0.002503, 0.005775], [8.233803, 2.073805, 2.077077], [10.253698, 0.002503, 2.126119], [10.253698, 2.122847, 0.005775], [8.222717, 0.002503, 4.1571], [8.246694, 2.071367, 6.192225], [10.31704, 0.002503, 6.192225], [10.302739, 2.073805, 4.146013], [8.222717, 0.002503, 8.22735], [8.233803, 2.073805, 10.307373], [10.253698, 0.002503, 10.258332], [10.302739, 2.073805, 8.238437], [8.222717, 4.153828, 0.005775], [8.246694, 6.188953, 2.074639], [10.302739, 4.142741, 2.077077], [10.31704, 6.188953, 0.005775], [8.246175, 4.13037, 4.133642], [8.246088, 6.188953, 6.192225], [10.305177, 4.129851, 6.192225], [10.305177, 6.188953, 4.133123], [8.246175, 4.13037, 8.250809], [8.246694, 6.188953, 10.309811], [10.302739, 4.142741, 10.307373], [10.305177, 6.188953, 8.251327], [8.222717, 8.224078, 0.005775], [8.233803, 10.304101, 2.077077], [10.302739, 8.235165, 2.077077], [10.253698, 10.25506, 0.005775], [8.246175, 8.247536, 4.133642], [8.246694, 10.306539, 6.192225], [10.305177, 8.248055, 6.192225], [10.302739, 10.304101, 4.146013], [8.246175, 8.247536, 8.250809], [8.233803, 10.304101, 10.307373], [10.302739, 8.235165, 10.307373], [10.302739, 10.304101, 8.238437]]}, "relaxed_by_dft_angstrom": {"symbols": ["Pb", "Au", "Au", "Au", "Au", "Au", "Au", "Au", "Au", "Au", "Au", "Au", "Au", "Au", "Au", "Au", "Au", "Au", "Au", "Au", "Au", "Au", "Au", "Au", "Au", "Au", "Au", "Au", "Au", "Au", "Au", "Au", "Au", "Au", "Au", "Au", "Au", "Au", "Au", "Au", "Au", "Au", "Au", "Au", "Au", "Au", "Au", "Au", "Au", "Au", "Au", "Au", "Au", "Au", "Au", "Au", "Au", "Au", "Au", "Au", "Au", "Au", "Au", "Au", "Au", "Au", "Au", "Au", "Au", "Au", "Au", "Au", "Au", "Au", "Au", "Au", "Au", "Au", "Au", "Au", "Au", "Au", "Au", "Au", "Au", "Au", "Au", "Au", "Au", "Au", "Au", "Au", "Au", "Au", "Au", "Au", "Au", "Au", "Au", "Au", "Au", "Au", "Au", "Au", "Au", "Au", "Au", "Au"], "cell": [[12.3729, 0.0, 0.0], [0.0, 12.3729, 0.0], [0.0, 0.0, 12.3729]], "positions": [[0.001142, 0.002503, 0.005775], [0.001142, 2.122847, 2.126119], [2.121485, 0.002503, 2.126119], [2.121485, 2.122847, 0.005775], [0.001142, 0.002503, 4.116742], [0.001142, 2.059505, 6.192225], [2.058144, 0.002503, 6.192225], [2.072444, 2.073805, 4.146013], [0.001142, 0.002503, 8.267708], [0.001142, 2.122847, 10.258332], [2.121485, 0.002503, 10.258332], [2.072444, 2.073805, 8.238437], [0.001142, 4.11347, 0.005775], [0.001142, 6.188953, 2.062777], [2.072444, 4.142741, 2.077077], [2.058144, 6.188953, 0.005775], [0.001142, 4.153828, 4.1571], [0.001142, 6.188953, 6.192225], [2.070006, 4.129851, 6.192225], [2.070006, 6.188953, 4.133123], [0.001142, 4.153828, 8.22735], [0.001142, 6.188953, 10.321673], [2.072444, 4.142741, 10.307373], [2.070006, 6.188953, 8.251327], [0.001142, 8.264436, 0.005775], [0.001142, 10.25506, 2.126119], [2.072444, 8.235165, 2.077077], [2.121485, 10.25506, 0.005775], [0.001142, 8.224078, 4.1571], [0.001142, 10.318401, 6.192225], [2.070006, 8.248055, 6.192225], [2.072444, 10.304101, 4.146013], [0.001142, 8.224078, 8.22735], [0.001142, 10.25506, 10.258332], [2.072444, 8.235165, 10.307373], [2.072444, 10.304101, 8.238437], [4.112109, 0.002503, 0.005775], [4.14138, 2.073805, 2.077077], [6.187592, 0.002503, 2.062777], [6.187592, 2.059505, 0.005775], [4.152467, 0.002503, 4.1571], [4.12849, 2.071367, 6.192225], [6.187592, 0.002503, 6.192225], [6.187592, 2.071367, 4.133123], [4.152467, 0.002503, 8.22735], [4.14138, 2.073805, 10.307373], [6.187592, 0.002503, 10.321673], [6.187592, 2.071367, 8.251327], [4.152467, 4.153828, 0.005775], [4.12849, 6.188953, 2.074639], [6.187592, 4.129851, 2.074639], [6.187592, 6.188953, 0.005775], [4.129008, 4.13037, 4.133642], [4.129096, 6.188953, 6.192225], [6.187592, 4.130457, 6.192225], [6.187592, 6.188953, 4.133729], [4.129008, 4.13037, 8.250808], [4.12849, 6.188953, 10.309811], [6.187592, 4.129851, 10.309811], [6.187592, 6.188953, 8.250721], [4.152467, 8.224078, 0.005775], [4.14138, 10.304101, 2.077077], [6.187592, 8.248055, 2.074639], [6.187592, 10.318401, 0.005775], [4.129008, 8.247536, 4.133642], [4.12849, 10.306539, 6.192225], [6.187592, 8.247449, 6.192225], [6.187592, 10.306539, 4.133123], [4.129008, 8.247536, 8.250808], [4.14138, 10.304101, 10.307373], [6.187592, 8.248055, 10.309811], [6.187592, 10.306539, 8.251327], [8.263075, 0.002503, 0.005775], [8.233804, 2.073805, 2.077077], [10.253698, 0.002503, 2.126119], [10.253698, 2.122847, 0.005775], [8.222717, 0.002503, 4.1571], [8.246694, 2.071367, 6.192225], [10.31704, 0.002503, 6.192225], [10.30274, 2.073805, 4.146013], [8.222717, 0.002503, 8.22735], [8.233804, 2.073805, 10.307373], [10.253698, 0.002503, 10.258332], [10.30274, 2.073805, 8.238437], [8.222717, 4.153828, 0.005775], [8.246694, 6.188953, 2.074639], [10.30274, 4.142741, 2.077077], [10.31704, 6.188953, 0.005775], [8.246175, 4.13037, 4.133642], [8.246088, 6.188953, 6.192225], [10.305178, 4.129851, 6.192225], [10.305178, 6.188953, 4.133123], [8.246175, 4.13037, 8.250808], [8.246694, 6.188953, 10.309811], [10.30274, 4.142741, 10.307373], [10.305178, 6.188953, 8.251327], [8.222717, 8.224078, 0.005775], [8.233804, 10.304101, 2.077077], [10.30274, 8.235165, 2.077077], [10.253698, 10.25506, 0.005775], [8.246175, 8.247536, 4.133642], [8.246694, 10.306539, 6.192225], [10.305178, 8.248055, 6.192225], [10.30274, 10.304101, 4.146013], [8.246175, 8.247536, 8.250808], [8.233804, 10.304101, 10.307373], [10.30274, 8.235165, 10.307373], [10.30274, 10.304101, 8.238437]]}}, {"cell": "clean Σ9(221) tilt boundary", "k_mesh": [4, 4, 2], "energy_eV": -1263693.6479817806, "stress_GPa": [[1.8215, -0.0, -0.0], [-0.0, 0.8446, -0.0224], [-0.0, -0.0224, 0.1522]], "total_site_moment_bohr_magnetons": 0.0, "start_made_by": "relaxation in the learned potential PET-OMat", "start_angstrom": {"symbols": ["Au", "Au", "Au", "Au", "Au", "Au", "Au", "Au", "Au", "Au", "Au", "Au", "Au", "Au", "Au", "Au", "Au", "Au", "Au", "Au", "Au", "Au", "Au", "Au", "Au", "Au", "Au", "Au", "Au", "Au", "Au", "Au", "Au", "Au", "Au", "Au", "Au", "Au", "Au", "Au", "Au", "Au", "Au", "Au", "Au", "Au", "Au", "Au", "Au", "Au", "Au", "Au", "Au", "Au", "Au", "Au", "Au", "Au", "Au", "Au", "Au", "Au", "Au", "Au", "Au", "Au", "Au", "Au", "Au", "Au", "Au", "Au", "Au", "Au", "Au", "Au", "Au", "Au", "Au", "Au", "Au", "Au", "Au", "Au", "Au", "Au", "Au", "Au", "Au", "Au", "Au", "Au", "Au", "Au", "Au", "Au"], "cell": [[8.748961, -0.0, -0.0], [-0.0, 8.748961, -0.0], [-0.0, 0.874896, 22.723757]], "positions": [[0.733412, 8.960013, 17.651786], [2.191572, 2.654693, 18.190773], [0.733412, 5.008933, 18.8799], [2.191572, 7.443583, 19.701152], [0.733412, 1.157521, 20.371398], [2.191572, 3.588873, 20.951993], [0.733412, 5.997183, 21.730097], [2.191572, 8.419217, 22.417087], [0.733412, 1.274692, 0.333305], [2.191572, 3.696726, 1.020296], [0.733412, 6.105035, 1.798399], [2.191572, 8.536388, 2.378995], [0.733412, 2.250326, 3.049241], [2.191572, 4.684976, 3.870492], [0.733412, 7.039216, 4.559619], [2.191572, 0.733896, 5.098607], [2.191572, 6.579051, 16.989356], [0.733412, 2.227644, 15.759791], [2.191572, 4.598527, 15.063931], [0.733412, 7.06246, 14.569688], [2.191572, 0.665099, 13.858661], [0.733412, 3.07793, 13.030464], [2.191572, 5.591557, 12.386317], [0.733412, 8.031318, 11.790418], [2.191572, 1.662591, 10.959975], [0.733412, 4.102352, 10.364076], [2.191572, 6.615979, 9.719929], [0.733412, 9.02881, 8.891731], [2.191572, 2.631449, 8.180705], [0.733412, 5.095382, 7.686462], [2.191572, 7.466265, 6.990602], [0.733412, 3.114858, 5.761037], [3.649732, 8.960013, 17.651786], [5.107893, 2.654693, 18.190773], [3.649732, 5.008933, 18.8799], [5.107893, 7.443583, 19.701152], [3.649732, 1.157521, 20.371398], [5.107893, 3.588873, 20.951993], [3.649732, 5.997183, 21.730097], [5.107893, 8.419217, 22.417087], [3.649732, 1.274692, 0.333305], [5.107893, 3.696726, 1.020296], [3.649732, 6.105035, 1.798399], [5.107893, 8.536388, 2.378995], [3.649732, 2.250326, 3.049241], [5.107893, 4.684976, 3.870492], [3.649732, 7.039216, 4.559619], [5.107893, 0.733896, 5.098607], [5.107893, 6.579051, 16.989356], [3.649732, 2.227644, 15.759791], [5.107893, 4.598527, 15.063931], [3.649732, 7.06246, 14.569688], [5.107893, 0.665099, 13.858661], [3.649732, 3.07793, 13.030464], [5.107893, 5.591557, 12.386317], [3.649732, 8.031318, 11.790418], [5.107893, 1.662591, 10.959975], [3.649732, 4.102352, 10.364076], [5.107893, 6.615979, 9.719929], [3.649732, 9.02881, 8.891731], [5.107893, 2.631449, 8.180705], [3.649732, 5.095382, 7.686462], [5.107893, 7.466265, 6.990602], [3.649732, 3.114858, 5.761037], [6.566053, 8.960013, 17.651786], [8.024213, 2.654693, 18.190773], [6.566053, 5.008933, 18.8799], [8.024213, 7.443583, 19.701152], [6.566053, 1.157521, 20.371398], [8.024213, 3.588873, 20.951993], [6.566053, 5.997183, 21.730097], [8.024213, 8.419217, 22.417087], [6.566053, 1.274692, 0.333305], [8.024213, 3.696726, 1.020296], [6.566053, 6.105035, 1.798399], [8.024213, 8.536388, 2.378995], [6.566053, 2.250326, 3.049241], [8.024213, 4.684976, 3.870492], [6.566053, 7.039216, 4.559619], [8.024213, 0.733896, 5.098607], [8.024213, 6.579051, 16.989356], [6.566053, 2.227644, 15.759791], [8.024213, 4.598527, 15.063931], [6.566053, 7.06246, 14.569688], [8.024213, 0.665099, 13.858661], [6.566053, 3.07793, 13.030464], [8.024213, 5.591557, 12.386317], [6.566053, 8.031318, 11.790418], [8.024213, 1.662591, 10.959975], [6.566053, 4.102352, 10.364076], [8.024213, 6.615979, 9.719929], [6.566053, 9.02881, 8.891731], [8.024213, 2.631449, 8.180705], [6.566053, 5.095382, 7.686462], [8.024213, 7.466265, 6.990602], [6.566053, 3.114858, 5.761037]]}, "relaxed_by_dft_angstrom": {"symbols": ["Au", "Au", "Au", "Au", "Au", "Au", "Au", "Au", "Au", "Au", "Au", "Au", "Au", "Au", "Au", "Au", "Au", "Au", "Au", "Au", "Au", "Au", "Au", "Au", "Au", "Au", "Au", "Au", "Au", "Au", "Au", "Au", "Au", "Au", "Au", "Au", "Au", "Au", "Au", "Au", "Au", "Au", "Au", "Au", "Au", "Au", "Au", "Au", "Au", "Au", "Au", "Au", "Au", "Au", "Au", "Au", "Au", "Au", "Au", "Au", "Au", "Au", "Au", "Au", "Au", "Au", "Au", "Au", "Au", "Au", "Au", "Au", "Au", "Au", "Au", "Au", "Au", "Au", "Au", "Au", "Au", "Au", "Au", "Au", "Au", "Au", "Au", "Au", "Au", "Au", "Au", "Au", "Au", "Au", "Au", "Au"], "cell": [[8.748961, 0.0, 0.0], [0.0, 8.748961, 0.0], [0.0, 0.874896, 22.723757]], "positions": [[0.733412, 8.955521, 17.629233], [2.191572, 2.656861, 18.177018], [0.733412, 5.007063, 18.882518], [2.191572, 7.455437, 19.694462], [0.733412, 1.166417, 20.348328], [2.191572, 3.591299, 20.96301], [0.733412, 6.002419, 21.722182], [2.191572, 8.431066, 22.413244], [0.733412, 1.262843, 0.337149], [2.191572, 3.69149, 1.02821], [0.733412, 6.10261, 1.787383], [2.191572, 8.527492, 2.402065], [0.733412, 2.238472, 3.055931], [2.191572, 4.686846, 3.867875], [0.733412, 7.037048, 4.573375], [2.191572, 0.738388, 5.12116], [2.191572, 6.568374, 16.993431], [0.733412, 2.22723, 15.748321], [2.191572, 4.59751, 15.075037], [0.733412, 7.068918, 14.577137], [2.191572, 0.666951, 13.856788], [0.733412, 3.088457, 13.025806], [2.191572, 5.590352, 12.39871], [0.733412, 8.030089, 11.785881], [2.191572, 1.66382, 10.964511], [0.733412, 4.103557, 10.351683], [2.191572, 6.605452, 9.724587], [0.733412, 9.026958, 8.893605], [2.191572, 2.624991, 8.173255], [0.733412, 5.096399, 7.675355], [2.191572, 7.466679, 7.002071], [0.733412, 3.125535, 5.756962], [3.649732, 8.955521, 17.629233], [5.107893, 2.656861, 18.177018], [3.649732, 5.007063, 18.882518], [5.107893, 7.455437, 19.694462], [3.649732, 1.166417, 20.348328], [5.107893, 3.591299, 20.96301], [3.649732, 6.002419, 21.722182], [5.107893, 8.431066, 22.413244], [3.649732, 1.262843, 0.337149], [5.107893, 3.69149, 1.02821], [3.649732, 6.10261, 1.787383], [5.107893, 8.527492, 2.402065], [3.649732, 2.238472, 3.055931], [5.107893, 4.686846, 3.867875], [3.649732, 7.037048, 4.573375], [5.107893, 0.738388, 5.12116], [5.107893, 6.568374, 16.993431], [3.649732, 2.22723, 15.748321], [5.107893, 4.59751, 15.075037], [3.649732, 7.068918, 14.577137], [5.107893, 0.666951, 13.856788], [3.649732, 3.088457, 13.025806], [5.107893, 5.590352, 12.39871], [3.649732, 8.030089, 11.785881], [5.107893, 1.66382, 10.964511], [3.649732, 4.103557, 10.351683], [5.107893, 6.605452, 9.724587], [3.649732, 9.026958, 8.893605], [5.107893, 2.624991, 8.173255], [3.649732, 5.096399, 7.675355], [5.107893, 7.466679, 7.002071], [3.649732, 3.125535, 5.756962], [6.566053, 8.955521, 17.629233], [8.024213, 2.656861, 18.177018], [6.566053, 5.007063, 18.882518], [8.024213, 7.455437, 19.694462], [6.566053, 1.166417, 20.348328], [8.024213, 3.591299, 20.96301], [6.566053, 6.002419, 21.722182], [8.024213, 8.431066, 22.413244], [6.566053, 1.262843, 0.337149], [8.024213, 3.69149, 1.02821], [6.566053, 6.10261, 1.787383], [8.024213, 8.527492, 2.402065], [6.566053, 2.238472, 3.055931], [8.024213, 4.686846, 3.867875], [6.566053, 7.037048, 4.573375], [8.024213, 0.738388, 5.12116], [8.024213, 6.568374, 16.993431], [6.566053, 2.22723, 15.748321], [8.024213, 4.59751, 15.075037], [6.566053, 7.068918, 14.577137], [8.024213, 0.666951, 13.856788], [6.566053, 3.088457, 13.025806], [8.024213, 5.590352, 12.39871], [6.566053, 8.030089, 11.785881], [8.024213, 1.66382, 10.964511], [6.566053, 4.103557, 10.351683], [8.024213, 6.605452, 9.724587], [6.566053, 9.026958, 8.893605], [8.024213, 2.624991, 8.173255], [6.566053, 5.096399, 7.675355], [8.024213, 7.466679, 7.002071], [6.566053, 3.125535, 5.756962]]}}, {"cell": "Σ9(221) tilt boundary with one Pb", "site": "in place of one Au, 0.4 Å from site 3, with like sites only 2.92 Å apart, 11 neighbours at 2.79–3.28 Å and the next at 3.67", "energy_from_the_grain_eV": -0.448, "k_mesh": [4, 4, 2], "energy_eV": -1262450.9357346327, "stress_GPa": [[1.1493, -0.0, -0.0], [-0.0, -0.0029, 0.0844], [-0.0, 0.0844, -0.536]], "total_site_moment_bohr_magnetons": 0.0, "start_made_by": "relaxation in the learned potential PET-OMat", "start_angstrom": {"symbols": ["Au", "Au", "Au", "Au", "Au", "Au", "Au", "Au", "Au", "Au", "Au", "Au", "Au", "Au", "Au", "Au", "Au", "Au", "Au", "Au", "Au", "Au", "Au", "Au", "Au", "Au", "Au", "Au", "Au", "Au", "Au", "Au", "Au", "Au", "Au", "Au", "Au", "Au", "Au", "Au", "Au", "Au", "Au", "Au", "Au", "Au", "Au", "Au", "Au", "Au", "Au", "Au", "Au", "Au", "Au", "Au", "Au", "Au", "Au", "Au", "Au", "Au", "Au", "Au", "Au", "Au", "Au", "Au", "Au", "Au", "Au", "Au", "Au", "Au", "Au", "Au", "Au", "Au", "Au", "Pb", "Au", "Au", "Au", "Au", "Au", "Au", "Au", "Au", "Au", "Au", "Au", "Au", "Au", "Au", "Au", "Au"], "cell": [[8.748961, 0.0, 0.0], [0.0, 8.748961, 0.0], [0.0, 0.874896, 22.723757]], "positions": [[0.734282, 8.943208, 17.634548], [2.192928, 2.64987, 18.178444], [0.733812, 4.999928, 18.882423], [2.190263, 7.462776, 19.684944], [0.733296, 1.179024, 20.34453], [2.192028, 3.596824, 20.960398], [0.730665, 6.02044, 21.703276], [2.18767, 8.465284, 22.399903], [0.728035, 1.27385, 0.347478], [2.1964, 3.710696, 0.980231], [0.723338, 6.149543, 1.736869], [2.178239, 8.558967, 2.42607], [0.738668, 2.268106, 3.066016], [2.220535, 4.726031, 3.738759], [0.749242, 7.050988, 4.550601], [2.224038, 0.790359, 5.151607], [2.192505, 6.554711, 16.996381], [0.736216, 2.206033, 15.759936], [2.193004, 4.576355, 15.088313], [0.73737, 7.049819, 14.58979], [2.195008, 0.648718, 13.868287], [0.736399, 3.050388, 13.051498], [2.199093, 5.577479, 12.422327], [0.739211, 8.024963, 11.803842], [2.193295, 1.639833, 10.93939], [0.735254, 4.065901, 10.429206], [2.204462, 6.617165, 9.759787], [0.718555, 8.996446, 8.863513], [2.200151, 2.56644, 8.124565], [0.787452, 5.058915, 7.825682], [2.192158, 7.438194, 6.980144], [0.811552, 3.368379, 5.71989], [3.650677, 8.94427, 17.625238], [5.108425, 2.64987, 18.178444], [3.650677, 5.000292, 18.877727], [5.11109, 7.462776, 19.684944], [3.650677, 1.177913, 20.337416], [5.109325, 3.596824, 20.960398], [3.650677, 6.027641, 21.685578], [5.113683, 8.465284, 22.399903], [3.650677, 1.265364, 0.336245], [5.104953, 3.710696, 0.980231], [3.650677, 6.165523, 1.721901], [5.123114, 8.558967, 2.42607], [3.650677, 2.249072, 3.023863], [5.080818, 4.726031, 3.738759], [3.650677, 7.06376, 4.554294], [5.077315, 0.790359, 5.151607], [5.108848, 6.554711, 16.996381], [3.650677, 2.212613, 15.751782], [5.108349, 4.576355, 15.088313], [3.650677, 7.050414, 14.586472], [5.106346, 0.648718, 13.868287], [3.650677, 3.062966, 13.027372], [5.10226, 5.577479, 12.422327], [3.650677, 8.031539, 11.800516], [5.108058, 1.639833, 10.93939], [3.650677, 4.075509, 10.365109], [5.096892, 6.617165, 9.759787], [3.650677, 8.998661, 8.866506], [5.101202, 2.56644, 8.124565], [3.650677, 5.085794, 7.718255], [5.109195, 7.438194, 6.980144], [3.650677, 3.213743, 5.712024], [6.567071, 8.943208, 17.634548], [8.025157, 2.648646, 18.182844], [6.567541, 4.999928, 18.882423], [8.025157, 7.456872, 19.685336], [6.568057, 1.179024, 20.34453], [8.025157, 3.599266, 20.967906], [6.570688, 6.02044, 21.703276], [8.025157, 8.465867, 22.401601], [6.573318, 1.27385, 0.347478], [8.025157, 3.70565, 1.013694], [6.578015, 6.149543, 1.736869], [8.025157, 8.578309, 2.476593], [6.562685, 2.268106, 3.066016], [8.025157, 4.732492, 3.796352], [6.552111, 7.050988, 4.550601], [8.025157, 0.871198, 5.559812], [8.025157, 6.556426, 16.995212], [6.565137, 2.206033, 15.759936], [8.025157, 4.570516, 15.101924], [6.563983, 7.049819, 14.58979], [8.025157, 0.64165, 13.877337], [6.564954, 3.050388, 13.051498], [8.025157, 5.579828, 12.45351], [6.562143, 8.024963, 11.803842], [8.025157, 1.625885, 10.964649], [6.5661, 4.065901, 10.429206], [8.025157, 6.584871, 9.800925], [6.582799, 8.996446, 8.863513], [8.025157, 2.636532, 8.1707], [6.513901, 5.058915, 7.825682], [8.025157, 7.231348, 7.031641], [6.489801, 3.368379, 5.71989]]}, "relaxed_by_dft_angstrom": {"symbols": ["Au", "Au", "Au", "Au", "Au", "Au", "Au", "Au", "Au", "Au", "Au", "Au", "Au", "Au", "Au", "Au", "Au", "Au", "Au", "Au", "Au", "Au", "Au", "Au", "Au", "Au", "Au", "Au", "Au", "Au", "Au", "Au", "Au", "Au", "Au", "Au", "Au", "Au", "Au", "Au", "Au", "Au", "Au", "Au", "Au", "Au", "Au", "Au", "Au", "Au", "Au", "Au", "Au", "Au", "Au", "Au", "Au", "Au", "Au", "Au", "Au", "Au", "Au", "Au", "Au", "Au", "Au", "Au", "Au", "Au", "Au", "Au", "Au", "Au", "Au", "Au", "Au", "Au", "Au", "Pb", "Au", "Au", "Au", "Au", "Au", "Au", "Au", "Au", "Au", "Au", "Au", "Au", "Au", "Au", "Au", "Au"], "cell": [[8.748961, 0.0, 0.0], [0.0, 8.748961, 0.0], [0.0, 0.874896, 22.723757]], "positions": [[0.73446, 8.946261, 17.633405], [2.19297, 2.651249, 18.184001], [0.734387, 5.001543, 18.884057], [2.189632, 7.461128, 19.686202], [0.732953, 1.176422, 20.345094], [2.193172, 3.597195, 20.959658], [0.731824, 6.01578, 21.706833], [2.187917, 8.460139, 22.39385], [0.728733, 1.28299, 0.337523], [2.196443, 3.718518, 0.986378], [0.721896, 6.14895, 1.740511], [2.176227, 8.562339, 2.402977], [0.738185, 2.267213, 3.064947], [2.219787, 4.725223, 3.754824], [0.745464, 7.045557, 4.534654], [2.225205, 0.780063, 5.118663], [2.191598, 6.558154, 16.998961], [0.737553, 2.214146, 15.765494], [2.194365, 4.581598, 15.084772], [0.736519, 7.052872, 14.593265], [2.193587, 0.651762, 13.875906], [0.736546, 3.053591, 13.052582], [2.19823, 5.577868, 12.420506], [0.737097, 8.022468, 11.812651], [2.193488, 1.639957, 10.946148], [0.736533, 4.06901, 10.427209], [2.201892, 6.618534, 9.756323], [0.716874, 8.993778, 8.877989], [2.201587, 2.56588, 8.1369], [0.789532, 5.05814, 7.818543], [2.188467, 7.447884, 6.97188], [0.811953, 3.343417, 5.725554], [3.650677, 8.945747, 17.625489], [5.108384, 2.651249, 18.184001], [3.650677, 5.001649, 18.879251], [5.111721, 7.461128, 19.686202], [3.650677, 1.175568, 20.339362], [5.108181, 3.597195, 20.959658], [3.650677, 6.023493, 21.690256], [5.113436, 8.460139, 22.39385], [3.650677, 1.273477, 0.332508], [5.10491, 3.718518, 0.986378], [3.650677, 6.166536, 1.726914], [5.125126, 8.562339, 2.402977], [3.650677, 2.259171, 3.020768], [5.081566, 4.725223, 3.754824], [3.650677, 7.057549, 4.548425], [5.076148, 0.780063, 5.118663], [5.109755, 6.558154, 16.998961], [3.650677, 2.218342, 15.757365], [5.106988, 4.581598, 15.084772], [3.650677, 7.055089, 14.590586], [5.107766, 0.651762, 13.875906], [3.650677, 3.061203, 13.027618], [5.103124, 5.577868, 12.420506], [3.650677, 8.029283, 11.809083], [5.107865, 1.639957, 10.946148], [3.650677, 4.081809, 10.367576], [5.099462, 6.618534, 9.756323], [3.650677, 8.9925, 8.878462], [5.099766, 2.56588, 8.1369], [3.650677, 5.08989, 7.718162], [5.112886, 7.447884, 6.97188], [3.650677, 3.200115, 5.724972], [6.566894, 8.946261, 17.633405], [8.025157, 2.651018, 18.185659], [6.566967, 5.001543, 18.884057], [8.025157, 7.455216, 19.684849], [6.5684, 1.176422, 20.345094], [8.025157, 3.600808, 20.965993], [6.569529, 6.01578, 21.706833], [8.025157, 8.458351, 22.392695], [6.57262, 1.28299, 0.337523], [8.025157, 3.706313, 1.017559], [6.579457, 6.14895, 1.740511], [8.025157, 8.581667, 2.444127], [6.563168, 2.267213, 3.064947], [8.025157, 4.717992, 3.803127], [6.55589, 7.045557, 4.534654], [8.025157, 0.860539, 5.555556], [8.025157, 6.559842, 16.999675], [6.563801, 2.214146, 15.765494], [8.025157, 4.575238, 15.103544], [6.564834, 7.052872, 14.593265], [8.025157, 0.647348, 13.88607], [6.564807, 3.053591, 13.052582], [8.025157, 5.576711, 12.452762], [6.564256, 8.022468, 11.812651], [8.025157, 1.629551, 10.9716], [6.56482, 4.06901, 10.427209], [8.025157, 6.582895, 9.7955], [6.584479, 8.993778, 8.877989], [8.025157, 2.636415, 8.172392], [6.511821, 5.05814, 7.818543], [8.025157, 7.231114, 7.023201], [6.4894, 3.343417, 5.725554]]}}, {"cell": "Σ9(221) tilt boundary with one Pb", "site": "in place of one Au, 0.4 Å from site 4, with like sites only 2.92 Å apart, 13 neighbours at 2.90–3.72 Å and the next at 4.27", "energy_from_the_grain_eV": -0.306, "k_mesh": [4, 4, 2], "energy_eV": -1262450.7846537419, "stress_GPa": [[1.0535, -0.0, -0.0], [-0.0, 0.1005, 0.1369], [-0.0, 0.1369, -0.6775]], "total_site_moment_bohr_magnetons": 0.0, "start_made_by": "relaxation in the learned potential PET-OMat", "start_angstrom": {"symbols": ["Au", "Au", "Au", "Au", "Au", "Au", "Au", "Au", "Au", "Au", "Au", "Au", "Au", "Au", "Au", "Au", "Au", "Au", "Au", "Au", "Au", "Au", "Au", "Au", "Au", "Au", "Au", "Au", "Pb", "Au", "Au", "Au", "Au", "Au", "Au", "Au", "Au", "Au", "Au", "Au", "Au", "Au", "Au", "Au", "Au", "Au", "Au", "Au", "Au", "Au", "Au", "Au", "Au", "Au", "Au", "Au", "Au", "Au", "Au", "Au", "Au", "Au", "Au", "Au", "Au", "Au", "Au", "Au", "Au", "Au", "Au", "Au", "Au", "Au", "Au", "Au", "Au", "Au", "Au", "Au", "Au", "Au", "Au", "Au", "Au", "Au", "Au", "Au", "Au", "Au", "Au", "Au", "Au", "Au", "Au", "Au"], "cell": [[8.748961, 0.0, 0.0], [0.0, 8.748961, 0.0], [0.0, 0.874896, 22.723757]], "positions": [[0.733801, 8.954056, 17.645472], [2.192516, 2.662744, 18.184139], [0.734603, 5.013267, 18.887134], [2.192516, 7.469996, 19.696398], [0.734889, 1.196174, 20.344823], [2.192516, 3.621752, 20.966515], [0.733351, 6.039322, 21.714366], [2.192516, 8.476166, 22.401397], [0.735085, 1.302671, 0.328163], [2.192516, 3.7463, 1.012892], [0.734661, 6.176814, 1.75993], [2.192516, 8.577543, 2.407405], [0.734218, 2.284237, 3.016709], [2.192516, 4.778973, 3.813567], [0.734182, 7.108524, 4.579931], [2.192516, 0.808935, 5.12814], [2.192516, 6.570135, 17.004543], [0.730692, 2.211045, 15.766787], [2.192516, 4.57498, 15.1189], [0.729997, 7.037305, 14.595531], [2.192516, 0.627403, 13.91294], [0.728973, 3.061349, 13.060746], [2.192516, 5.519054, 12.437842], [0.730537, 7.947829, 11.836769], [2.192516, 1.577893, 11.070023], [0.739624, 4.027502, 10.355071], [2.192516, 6.472063, 9.754545], [0.684053, 8.844606, 9.044882], [2.192516, 2.35414, 7.985762], [0.715176, 5.108959, 7.671971], [2.192516, 7.483152, 7.014652], [0.680219, 3.261052, 5.639202], [3.651232, 8.954056, 17.645472], [5.110341, 2.663664, 18.18467], [3.65043, 5.013267, 18.887134], [5.108873, 7.472053, 19.698435], [3.650144, 1.196174, 20.344823], [5.109279, 3.620787, 20.966265], [3.651682, 6.039322, 21.714366], [5.105942, 8.485246, 22.403404], [3.649948, 1.302671, 0.328163], [5.11116, 3.744293, 1.013152], [3.650372, 6.176814, 1.75993], [5.106602, 8.594016, 2.418443], [3.650815, 2.284237, 3.016709], [5.132375, 4.794598, 3.792401], [3.65085, 7.108524, 4.579931], [5.100431, 0.811883, 5.159996], [5.108127, 6.569826, 17.007116], [3.654341, 2.211045, 15.766787], [5.112332, 4.577951, 15.116821], [3.655036, 7.037305, 14.595531], [5.108063, 0.642489, 13.876722], [3.65606, 3.061349, 13.060746], [5.11605, 5.532052, 12.436907], [3.654496, 7.947829, 11.836769], [5.103729, 1.629109, 10.988221], [3.645408, 4.027502, 10.355071], [5.140269, 6.495617, 9.765544], [3.700979, 8.844606, 9.044882], [5.14104, 2.584457, 8.132497], [3.669857, 5.108959, 7.671971], [5.118883, 7.496177, 7.00376], [3.704814, 3.261052, 5.639202], [6.566997, 8.953487, 17.643122], [8.023652, 2.663664, 18.18467], [6.566997, 5.015258, 18.888462], [8.025121, 7.472053, 19.698435], [6.566997, 1.196271, 20.346601], [8.024714, 3.620787, 20.966265], [6.566997, 6.040017, 21.713093], [8.028051, 8.485246, 22.403404], [6.566997, 1.306035, 0.335825], [8.022834, 3.744293, 1.013152], [6.566997, 6.196074, 1.740788], [8.027392, 8.594016, 2.418443], [6.566997, 2.289717, 3.042596], [8.001619, 4.794598, 3.792401], [6.566997, 7.138789, 4.568932], [8.033563, 0.811883, 5.159996], [8.025866, 6.569826, 17.007116], [6.566997, 2.207889, 15.760863], [8.021662, 4.577951, 15.116821], [6.566997, 7.051612, 14.596213], [8.025931, 0.642489, 13.876722], [6.566997, 3.058033, 13.044912], [8.017944, 5.532052, 12.436907], [6.566997, 7.99193, 11.812214], [8.030264, 1.629109, 10.988221], [6.566997, 4.031708, 10.351895], [7.993725, 6.495617, 9.765544], [6.566997, 8.988844, 8.937469], [7.992953, 2.584457, 8.132497], [6.566997, 5.106147, 7.66653], [8.015111, 7.496177, 7.00376], [6.566997, 3.210791, 5.704765]]}, "relaxed_by_dft_angstrom": {"symbols": ["Au", "Au", "Au", "Au", "Au", "Au", "Au", "Au", "Au", "Au", "Au", "Au", "Au", "Au", "Au", "Au", "Au", "Au", "Au", "Au", "Au", "Au", "Au", "Au", "Au", "Au", "Au", "Au", "Pb", "Au", "Au", "Au", "Au", "Au", "Au", "Au", "Au", "Au", "Au", "Au", "Au", "Au", "Au", "Au", "Au", "Au", "Au", "Au", "Au", "Au", "Au", "Au", "Au", "Au", "Au", "Au", "Au", "Au", "Au", "Au", "Au", "Au", "Au", "Au", "Au", "Au", "Au", "Au", "Au", "Au", "Au", "Au", "Au", "Au", "Au", "Au", "Au", "Au", "Au", "Au", "Au", "Au", "Au", "Au", "Au", "Au", "Au", "Au", "Au", "Au", "Au", "Au", "Au", "Au", "Au", "Au"], "cell": [[8.748961, 0.0, 0.0], [0.0, 8.748961, 0.0], [0.0, 0.874896, 22.723757]], "positions": [[0.734181, 8.959381, 17.648654], [2.192516, 2.672997, 18.18008], [0.73347, 5.018224, 18.888408], [2.192516, 7.471345, 19.697117], [0.735894, 1.197554, 20.346101], [2.192516, 3.622291, 20.964118], [0.733969, 6.036278, 21.716182], [2.192516, 8.473179, 22.396844], [0.7352, 1.308015, 0.326935], [2.192516, 3.746762, 1.01865], [0.73562, 6.17181, 1.759924], [2.192516, 8.580576, 2.390907], [0.734884, 2.286562, 3.023687], [2.192516, 4.776194, 3.826391], [0.733371, 7.108067, 4.56817], [2.192516, 0.8044, 5.116758], [2.192516, 6.575375, 17.005935], [0.732004, 2.208345, 15.76342], [2.192516, 4.575397, 15.119046], [0.728894, 7.034938, 14.59869], [2.192516, 0.623675, 13.910591], [0.732935, 3.057727, 13.058952], [2.192516, 5.528222, 12.440492], [0.735877, 7.956783, 11.836284], [2.192516, 1.589245, 11.040428], [0.742489, 4.030227, 10.368407], [2.192516, 6.484963, 9.753395], [0.683, 8.851857, 9.035122], [2.192516, 2.32611, 7.942599], [0.721589, 5.095994, 7.700921], [2.192516, 7.477341, 7.006277], [0.667608, 3.259475, 5.651867], [3.650852, 8.959381, 17.648654], [5.109023, 2.670884, 18.18004], [3.651563, 5.018224, 18.888408], [5.108213, 7.47641, 19.699934], [3.649139, 1.197554, 20.346101], [5.109277, 3.620838, 20.963684], [3.651064, 6.036278, 21.716182], [5.105287, 8.482626, 22.399611], [3.649832, 1.308015, 0.326935], [5.111687, 3.742695, 1.013069], [3.649413, 6.17181, 1.759924], [5.106536, 8.59023, 2.405035], [3.650148, 2.286562, 3.023687], [5.132988, 4.786675, 3.792981], [3.651662, 7.108067, 4.56817], [5.100295, 0.799139, 5.147411], [5.107703, 6.575325, 17.008561], [3.653029, 2.208345, 15.76342], [5.112744, 4.576931, 15.116514], [3.656139, 7.034938, 14.59869], [5.107768, 0.638419, 13.876932], [3.652098, 3.057727, 13.058952], [5.115966, 5.541375, 12.439483], [3.649155, 7.956783, 11.836284], [5.104244, 1.628159, 10.989898], [3.642544, 4.030227, 10.368407], [5.139214, 6.51139, 9.769399], [3.702032, 8.851857, 9.035122], [5.14425, 2.594009, 8.153231], [3.663444, 5.095994, 7.700921], [5.116485, 7.479352, 6.996279], [3.717425, 3.259475, 5.651867], [6.566997, 8.957989, 17.645203], [8.02497, 2.670884, 18.18004], [6.566997, 5.019039, 18.888368], [8.025781, 7.47641, 19.699934], [6.566997, 1.198961, 20.346038], [8.024716, 3.620838, 20.963684], [6.566997, 6.037665, 21.71139], [8.028707, 8.482626, 22.399611], [6.566997, 1.308101, 0.33523], [8.022307, 3.742695, 1.013069], [6.566997, 6.188186, 1.737329], [8.027458, 8.59023, 2.405035], [6.566997, 2.285867, 3.046391], [8.001006, 4.786675, 3.792981], [6.566997, 7.130445, 4.55988], [8.033699, 0.799139, 5.147411], [8.02629, 6.575325, 17.008561], [6.566997, 2.202961, 15.758767], [8.02125, 4.576931, 15.116514], [6.566997, 7.048911, 14.601751], [8.026226, 0.638419, 13.876932], [6.566997, 3.054294, 13.048361], [8.018028, 5.541375, 12.439483], [6.566997, 7.996875, 11.818016], [8.02975, 1.628159, 10.989898], [6.566997, 4.038815, 10.371905], [7.99478, 6.51139, 9.769399], [6.566997, 8.992479, 8.925389], [7.989744, 2.594009, 8.153231], [6.566997, 5.104303, 7.68195], [8.017509, 7.479352, 6.996279], [6.566997, 3.197337, 5.714453]]}}, {"cell": "Σ9(221) tilt boundary with one Pb", "site": "in place of one Au, 0.3 Å from site 6, with like sites only 2.92 Å apart, 11 neighbours at 2.88–3.27 Å and the next at 3.82", "energy_from_the_grain_eV": -0.251, "k_mesh": [4, 4, 2], "energy_eV": -1262450.7418506057, "stress_GPa": [[0.9302, -0.0, -0.0], [-0.0, -0.1336, -0.0249], [-0.0, -0.0249, -0.4636]], "total_site_moment_bohr_magnetons": 0.0, "start_made_by": "relaxation in the learned potential PET-OMat", "start_angstrom": {"symbols": ["Au", "Au", "Au", "Au", "Au", "Au", "Au", "Au", "Au", "Au", "Au", "Au", "Au", "Au", "Au", "Au", "Au", "Au", "Au", "Au", "Au", "Au", "Au", "Au", "Au", "Au", "Au", "Au", "Au", "Au", "Au", "Au", "Au", "Au", "Au", "Au", "Au", "Au", "Au", "Au", "Au", "Au", "Au", "Au", "Au", "Au", "Au", "Au", "Au", "Au", "Au", "Au", "Au", "Au", "Au", "Au", "Au", "Au", "Au", "Au", "Au", "Au", "Au", "Au", "Au", "Au", "Pb", "Au", "Au", "Au", "Au", "Au", "Au", "Au", "Au", "Au", "Au", "Au", "Au", "Au", "Au", "Au", "Au", "Au", "Au", "Au", "Au", "Au", "Au", "Au", "Au", "Au", "Au", "Au", "Au", "Au"], "cell": [[8.748961, 0.0, 0.0], [0.0, 8.748961, 0.0], [0.0, 0.874896, 22.723757]], "positions": [[0.787791, 8.951615, 17.638894], [2.192516, 2.676169, 18.183985], [0.761655, 5.022305, 18.879401], [2.192516, 7.456034, 19.704368], [0.756295, 1.179761, 20.404089], [2.192516, 3.605631, 20.998751], [0.724941, 6.008731, 21.725922], [2.192516, 8.417246, 22.441158], [0.744257, 1.247074, 0.398824], [2.192516, 3.692061, 1.03735], [0.732643, 6.096546, 1.79621], [2.192516, 8.507918, 2.448966], [0.736089, 2.245111, 3.079962], [2.192516, 4.696385, 3.877387], [0.733414, 7.042508, 4.591227], [2.192516, 0.751482, 5.146575], [2.192516, 6.547978, 16.94858], [0.73106, 2.226044, 15.748202], [2.192516, 4.5776, 15.049482], [0.758723, 7.054469, 14.481935], [2.192516, 0.685003, 13.839552], [0.725845, 3.085816, 13.024565], [2.192516, 5.5759, 12.362598], [0.731519, 8.044458, 11.758656], [2.192516, 1.673584, 10.96163], [0.730848, 4.096782, 10.342813], [2.192516, 6.606192, 9.715937], [0.733234, 9.034759, 8.896468], [2.192516, 2.62813, 8.171758], [0.733997, 5.104081, 7.676898], [2.192516, 7.474082, 7.010538], [0.734115, 3.13976, 5.764761], [3.597241, 8.951615, 17.638894], [5.045344, 2.546513, 18.231174], [3.623378, 5.022305, 18.879401], [5.086206, 7.50853, 19.706736], [3.628738, 1.179761, 20.404089], [5.088315, 3.588793, 21.027717], [3.660091, 6.008731, 21.725922], [5.114352, 8.436207, 22.444346], [3.640776, 1.247074, 0.398824], [5.111021, 3.698211, 1.053751], [3.65239, 6.096546, 1.79621], [5.108465, 8.522937, 2.440326], [3.648944, 2.245111, 3.079962], [5.108945, 4.698837, 3.881711], [3.651619, 7.042508, 4.591227], [5.108784, 0.751146, 5.146463], [5.048264, 6.709346, 16.884259], [3.653973, 2.226044, 15.748202], [5.107236, 4.605349, 15.089569], [3.62631, 7.054469, 14.481935], [5.114336, 0.669397, 13.868294], [3.659188, 3.085816, 13.024565], [5.109778, 5.576157, 12.384978], [3.653514, 8.044458, 11.758656], [5.113344, 1.670171, 10.969236], [3.654185, 4.096782, 10.342813], [5.109919, 6.604635, 9.72368], [3.651798, 9.034759, 8.896468], [5.10958, 2.627752, 8.173343], [3.651036, 5.104081, 7.676898], [5.110149, 7.473124, 7.012848], [3.650918, 3.13976, 5.764761], [6.566997, 8.956262, 17.653353], [8.08865, 2.546513, 18.231174], [6.566997, 4.972981, 18.664203], [8.047788, 7.50853, 19.706736], [6.566997, 1.194414, 20.393221], [8.045679, 3.588793, 21.027717], [6.566997, 6.005715, 21.703751], [8.019642, 8.436207, 22.444346], [6.566997, 1.26104, 0.387775], [8.022973, 3.698211, 1.053751], [6.566997, 6.103398, 1.799414], [8.025529, 8.522937, 2.440326], [6.566997, 2.243941, 3.080918], [8.025049, 4.698837, 3.881711], [6.566997, 7.046976, 4.589139], [8.02521, 0.751146, 5.146463], [8.08573, 6.709346, 16.884259], [6.566997, 2.243205, 15.786063], [8.026757, 4.605349, 15.089569], [6.566997, 7.051042, 14.511059], [8.019658, 0.669397, 13.868294], [6.566997, 3.087109, 13.048245], [8.024215, 5.576157, 12.384978], [6.566997, 8.037092, 11.774831], [8.02065, 1.670171, 10.969236], [6.566997, 4.096977, 10.35366], [8.024075, 6.604635, 9.72368], [6.566997, 9.032349, 8.90061], [8.024414, 2.627752, 8.173343], [6.566997, 5.10234, 7.683387], [8.023844, 7.473124, 7.012848], [6.566997, 3.141599, 5.764859]]}, "relaxed_by_dft_angstrom": {"symbols": ["Au", "Au", "Au", "Au", "Au", "Au", "Au", "Au", "Au", "Au", "Au", "Au", "Au", "Au", "Au", "Au", "Au", "Au", "Au", "Au", "Au", "Au", "Au", "Au", "Au", "Au", "Au", "Au", "Au", "Au", "Au", "Au", "Au", "Au", "Au", "Au", "Au", "Au", "Au", "Au", "Au", "Au", "Au", "Au", "Au", "Au", "Au", "Au", "Au", "Au", "Au", "Au", "Au", "Au", "Au", "Au", "Au", "Au", "Au", "Au", "Au", "Au", "Au", "Au", "Au", "Au", "Pb", "Au", "Au", "Au", "Au", "Au", "Au", "Au", "Au", "Au", "Au", "Au", "Au", "Au", "Au", "Au", "Au", "Au", "Au", "Au", "Au", "Au", "Au", "Au", "Au", "Au", "Au", "Au", "Au", "Au"], "cell": [[8.748961, 0.0, 0.0], [0.0, 8.748961, 0.0], [0.0, 0.874896, 22.723757]], "positions": [[0.792891, 8.964206, 17.652731], [2.192516, 2.694715, 18.187604], [0.757848, 5.029387, 18.913854], [2.192516, 7.457351, 19.716954], [0.754744, 1.169733, 20.418535], [2.192516, 3.597286, 21.011353], [0.722814, 6.005154, 21.736674], [2.192516, 8.4134, 22.449858], [0.742562, 1.255481, 0.393392], [2.192516, 3.703334, 1.043382], [0.73189, 6.103247, 1.804709], [2.192516, 8.519696, 2.438551], [0.734138, 2.249952, 3.07447], [2.192516, 4.692777, 3.880627], [0.733307, 7.042007, 4.585941], [2.192516, 0.747035, 5.136608], [2.192516, 6.549098, 16.967146], [0.727964, 2.233659, 15.751307], [2.192516, 4.585148, 15.051134], [0.761378, 7.056003, 14.481638], [2.192516, 0.689505, 13.845021], [0.726619, 3.086944, 13.024715], [2.192516, 5.576452, 12.358853], [0.732106, 8.045246, 11.760939], [2.192516, 1.672358, 10.960534], [0.731379, 4.097117, 10.339879], [2.192516, 6.606734, 9.711019], [0.732877, 9.030046, 8.89588], [2.192516, 2.624832, 8.170747], [0.733308, 5.101483, 7.672717], [2.192516, 7.473366, 7.003989], [0.733598, 3.130189, 5.763091], [3.592142, 8.964206, 17.652731], [5.03468, 2.540971, 18.241303], [3.627185, 5.029387, 18.913854], [5.092565, 7.491451, 19.707089], [3.630289, 1.169733, 20.418535], [5.096546, 3.585641, 21.014872], [3.662219, 6.005154, 21.736674], [5.117944, 8.422417, 22.446373], [3.642471, 1.255481, 0.393392], [5.115503, 3.703859, 1.047365], [3.653143, 6.103247, 1.804709], [5.108079, 8.530378, 2.427973], [3.650895, 2.249952, 3.07447], [5.109084, 4.697465, 3.884661], [3.651725, 7.042007, 4.585941], [5.109728, 0.747348, 5.137705], [5.030372, 6.720771, 16.888636], [3.657069, 2.233659, 15.751307], [5.109223, 4.613653, 15.080981], [3.623655, 7.056003, 14.481638], [5.114097, 0.670814, 13.86994], [3.658414, 3.086944, 13.024715], [5.110085, 5.580238, 12.378064], [3.652927, 8.045246, 11.760939], [5.11234, 1.668673, 10.968629], [3.653654, 4.097117, 10.339879], [5.109651, 6.604323, 9.718993], [3.652156, 9.030046, 8.89588], [5.109213, 2.624447, 8.17237], [3.651724, 5.101483, 7.672717], [5.110156, 7.471882, 7.007425], [3.651435, 3.130189, 5.763091], [6.566997, 8.956805, 17.666832], [8.099314, 2.540971, 18.241303], [6.566997, 4.953022, 18.592254], [8.041429, 7.491451, 19.707089], [6.566997, 1.179561, 20.40235], [8.037448, 3.585641, 21.014872], [6.566997, 5.994401, 21.691704], [8.016049, 8.422417, 22.446373], [6.566997, 1.264882, 0.378045], [8.01849, 3.703859, 1.047365], [6.566997, 6.105496, 1.808591], [8.025914, 8.530378, 2.427973], [6.566997, 2.249227, 3.071803], [8.02491, 4.697465, 3.884661], [6.566997, 7.04917, 4.584152], [8.024266, 0.747348, 5.137705], [8.103621, 6.720771, 16.888636], [6.566997, 2.245579, 15.792894], [8.02477, 4.613653, 15.080981], [6.566997, 7.054654, 14.519939], [8.019897, 0.670814, 13.86994], [6.566997, 3.084206, 13.047336], [8.023908, 5.580238, 12.378064], [6.566997, 8.036508, 11.778196], [8.021654, 1.668673, 10.968629], [6.566997, 4.095862, 10.351367], [8.024343, 6.604323, 9.718993], [6.566997, 9.029035, 8.900447], [8.024781, 2.624447, 8.17237], [6.566997, 5.09894, 7.679812], [8.023838, 7.471882, 7.007425], [6.566997, 3.132879, 5.762817]]}}, {"cell": "clean Σ11(113) tilt boundary", "k_mesh": [4, 4, 2], "energy_eV": -1263695.1050534805, "stress_GPa": [[1.6013, 0.0228, -0.0602], [0.0228, 1.009, -0.0839], [-0.0602, -0.0839, 0.1366]], "total_site_moment_bohr_magnetons": 0.0, "start_made_by": "relaxation in the learned potential PET-OMat", "start_angstrom": {"symbols": ["Au", "Au", "Au", "Au", "Au", "Au", "Au", "Au", "Au", "Au", "Au", "Au", "Au", "Au", "Au", "Au", "Au", "Au", "Au", "Au", "Au", "Au", "Au", "Au", "Au", "Au", "Au", "Au", "Au", "Au", "Au", "Au", "Au", "Au", "Au", "Au", "Au", "Au", "Au", "Au", "Au", "Au", "Au", "Au", "Au", "Au", "Au", "Au", "Au", "Au", "Au", "Au", "Au", "Au", "Au", "Au", "Au", "Au", "Au", "Au", "Au", "Au", "Au", "Au", "Au", "Au", "Au", "Au", "Au", "Au", "Au", "Au", "Au", "Au", "Au", "Au", "Au", "Au", "Au", "Au", "Au", "Au", "Au", "Au", "Au", "Au", "Au", "Au", "Au", "Au", "Au", "Au", "Au", "Au", "Au", "Au"], "cell": [[8.748961, 0.0, -0.0], [0.0, 9.672341, 0.0], [-1.45816, 0.322411, 20.203903]], "positions": [[1.474496, 0.889188, 15.903014], [1.472455, 3.501271, 17.052538], [0.012107, 1.27836, 18.371809], [0.009896, 3.880504, 19.562474], [2.925532, 1.340649, 0.649553], [2.923322, 3.942793, 1.840217], [1.462973, 1.719882, 3.159488], [1.460933, 4.331966, 4.309012], [0.013176, 3.117841, 14.535569], [1.46879, 0.89803, 13.159774], [1.469209, 3.515287, 12.022887], [0.009664, 1.307419, 10.686783], [2.925765, 3.913735, 9.525243], [1.46622, 1.705866, 8.18914], [1.466639, 4.323123, 7.052253], [2.922253, 2.103312, 5.676458], [2.932656, 5.725358, 15.903014], [2.930615, 8.337442, 17.052538], [1.470267, 6.114531, 18.371809], [1.468057, 8.716675, 19.562474], [4.383692, 6.17682, 0.649553], [4.381482, 8.778964, 1.840217], [2.921134, 6.556053, 3.159488], [2.919093, 9.168136, 4.309012], [1.471336, 7.954012, 14.535569], [2.92695, 5.734201, 13.159774], [2.927369, 8.351458, 12.022887], [1.467824, 6.143589, 10.686783], [4.383925, 8.749905, 9.525243], [2.92438, 6.542037, 8.18914], [2.924799, 9.159294, 7.052253], [4.380413, 6.939483, 5.676458], [4.390816, 0.889188, 15.903014], [4.388776, 3.501271, 17.052538], [2.928428, 1.27836, 18.371809], [2.926217, 3.880504, 19.562474], [5.841853, 1.340649, 0.649553], [5.839642, 3.942793, 1.840217], [4.379294, 1.719882, 3.159488], [4.377253, 4.331966, 4.309012], [2.929496, 3.117841, 14.535569], [4.38511, 0.89803, 13.159774], [4.385529, 3.515287, 12.022887], [2.925984, 1.307419, 10.686783], [5.842086, 3.913735, 9.525243], [4.382541, 1.705866, 8.18914], [4.382959, 4.323123, 7.052253], [5.838574, 2.103312, 5.676458], [5.848977, 5.725358, 15.903014], [5.846936, 8.337442, 17.052538], [4.386588, 6.114531, 18.371809], [4.384377, 8.716675, 19.562474], [7.300013, 6.17682, 0.649553], [7.297802, 8.778964, 1.840217], [5.837454, 6.556053, 3.159488], [5.835413, 9.168136, 4.309012], [4.387656, 7.954012, 14.535569], [5.84327, 5.734201, 13.159774], [5.843689, 8.351458, 12.022887], [4.384144, 6.143589, 10.686783], [7.300246, 8.749905, 9.525243], [5.840701, 6.542037, 8.18914], [5.84112, 9.159294, 7.052253], [7.296734, 6.939483, 5.676458], [7.307137, 0.889188, 15.903014], [7.305096, 3.501271, 17.052538], [5.844748, 1.27836, 18.371809], [5.842537, 3.880504, 19.562474], [0.009212, 1.340649, 0.649553], [0.007001, 3.942793, 1.840217], [7.295614, 1.719882, 3.159488], [7.293574, 4.331966, 4.309012], [5.845817, 3.117841, 14.535569], [7.301431, 0.89803, 13.159774], [7.30185, 3.515287, 12.022887], [5.842305, 1.307419, 10.686783], [0.009445, 3.913735, 9.525243], [7.298861, 1.705866, 8.18914], [7.29928, 4.323123, 7.052253], [0.005933, 2.103312, 5.676458], [0.016336, 5.725358, 15.903014], [0.014295, 8.337442, 17.052538], [7.302908, 6.114531, 18.371809], [7.300698, 8.716675, 19.562474], [1.467372, 6.17682, 0.649553], [1.465161, 8.778964, 1.840217], [0.004813, 6.556053, 3.159488], [0.002772, 9.168136, 4.309012], [7.303977, 7.954012, 14.535569], [0.010629, 5.734201, 13.159774], [0.011048, 8.351458, 12.022887], [7.300465, 6.143589, 10.686783], [1.467605, 8.749905, 9.525243], [0.00806, 6.542037, 8.18914], [0.008479, 9.159294, 7.052253], [1.464093, 6.939483, 5.676458]]}, "relaxed_by_dft_angstrom": {"symbols": ["Au", "Au", "Au", "Au", "Au", "Au", "Au", "Au", "Au", "Au", "Au", "Au", "Au", "Au", "Au", "Au", "Au", "Au", "Au", "Au", "Au", "Au", "Au", "Au", "Au", "Au", "Au", "Au", "Au", "Au", "Au", "Au", "Au", "Au", "Au", "Au", "Au", "Au", "Au", "Au", "Au", "Au", "Au", "Au", "Au", "Au", "Au", "Au", "Au", "Au", "Au", "Au", "Au", "Au", "Au", "Au", "Au", "Au", "Au", "Au", "Au", "Au", "Au", "Au", "Au", "Au", "Au", "Au", "Au", "Au", "Au", "Au", "Au", "Au", "Au", "Au", "Au", "Au", "Au", "Au", "Au", "Au", "Au", "Au", "Au", "Au", "Au", "Au", "Au", "Au", "Au", "Au", "Au", "Au", "Au", "Au"], "cell": [[8.748961, 0.0, 0.0], [0.0, 9.672341, 0.0], [-1.45816, 0.322411, 20.203903]], "positions": [[1.462733, 0.82337, 15.901835], [1.465332, 3.448402, 17.048125], [0.008065, 1.247848, 18.374719], [0.009498, 3.867455, 19.557189], [2.92593, 1.353698, 0.654838], [2.927363, 3.973306, 1.837307], [1.470097, 1.772751, 3.163901], [1.472696, 4.397784, 4.310191], [0.010022, 3.039723, 14.536268], [1.473554, 0.843399, 13.15572], [1.470501, 3.47619, 12.028495], [0.010741, 1.298794, 10.679949], [2.924688, 3.92236, 9.532078], [1.464928, 1.744964, 8.183531], [1.461875, 4.377754, 7.056307], [2.925407, 2.181431, 5.675758], [2.920893, 5.65954, 15.901835], [2.923492, 8.284573, 17.048125], [1.466226, 6.084018, 18.374719], [1.467659, 8.703626, 19.557189], [4.384091, 6.189869, 0.654838], [4.385524, 8.809476, 1.837307], [2.928257, 6.608922, 3.163901], [2.930856, 9.233954, 4.310191], [1.468182, 7.875893, 14.536268], [2.931714, 5.67957, 13.15572], [2.928662, 8.31236, 12.028495], [1.468901, 6.134964, 10.679949], [4.382848, 8.75853, 9.532078], [2.923088, 6.581134, 8.183531], [2.920035, 9.213925, 7.056307], [4.383567, 7.017601, 5.675758], [4.379053, 0.82337, 15.901835], [4.381652, 3.448402, 17.048125], [2.924386, 1.247848, 18.374719], [2.925819, 3.867455, 19.557189], [5.842251, 1.353698, 0.654838], [5.843684, 3.973306, 1.837307], [4.386417, 1.772751, 3.163901], [4.389017, 4.397784, 4.310191], [2.926343, 3.039723, 14.536268], [4.389874, 0.843399, 13.15572], [4.386822, 3.47619, 12.028495], [2.927061, 1.298794, 10.679949], [5.841008, 3.92236, 9.532078], [4.381248, 1.744964, 8.183531], [4.378195, 4.377754, 7.056307], [5.841727, 2.181431, 5.675758], [5.837213, 5.65954, 15.901835], [5.839812, 8.284573, 17.048125], [4.382546, 6.084018, 18.374719], [4.383979, 8.703626, 19.557189], [7.300411, 6.189869, 0.654838], [7.301844, 8.809476, 1.837307], [5.844578, 6.608922, 3.163901], [5.847177, 9.233954, 4.310191], [4.384503, 7.875893, 14.536268], [5.848035, 5.67957, 13.15572], [5.844982, 8.31236, 12.028495], [4.385221, 6.134964, 10.679949], [7.299168, 8.75853, 9.532078], [5.839408, 6.581134, 8.183531], [5.836355, 9.213925, 7.056307], [7.299887, 7.017601, 5.675758], [7.295373, 0.82337, 15.901835], [7.297973, 3.448402, 17.048125], [5.840706, 1.247848, 18.374719], [5.842139, 3.867455, 19.557189], [0.00961, 1.353698, 0.654838], [0.011043, 3.973306, 1.837307], [7.302738, 1.772751, 3.163901], [7.305337, 4.397784, 4.310191], [5.842663, 3.039723, 14.536268], [7.306195, 0.843399, 13.15572], [7.303142, 3.47619, 12.028495], [5.843382, 1.298794, 10.679949], [0.008368, 3.92236, 9.532078], [7.297568, 1.744964, 8.183531], [7.294516, 4.377754, 7.056307], [0.009086, 2.181431, 5.675758], [0.004572, 5.65954, 15.901835], [0.007172, 8.284573, 17.048125], [7.298866, 6.084018, 18.374719], [7.300299, 8.703626, 19.557189], [1.46777, 6.189869, 0.654838], [1.469203, 8.809476, 1.837307], [0.011937, 6.608922, 3.163901], [0.014536, 9.233954, 4.310191], [7.300823, 7.875893, 14.536268], [0.015394, 5.67957, 13.15572], [0.012341, 8.31236, 12.028495], [7.301542, 6.134964, 10.679949], [1.466528, 8.75853, 9.532078], [0.006767, 6.581134, 8.183531], [0.003715, 9.213925, 7.056307], [1.467247, 7.017601, 5.675758]]}}, {"cell": "Σ11(113) tilt boundary with one Pb", "site": "in place of one Au, 0.1 Å from site 3, with like sites only 2.92 Å apart, 12 neighbours at 2.96–3.10 Å and the next at 4.07", "energy_from_the_grain_eV": -0.3, "k_mesh": [4, 4, 2], "energy_eV": -1262452.2318883326, "stress_GPa": [[0.7411, 0.0177, -0.0068], [0.0177, 0.2859, -0.0491], [-0.0068, -0.0491, -0.7899]], "total_site_moment_bohr_magnetons": 0.0, "start_made_by": "relaxation in the learned potential PET-OMat", "start_angstrom": {"symbols": ["Au", "Au", "Au", "Au", "Au", "Au", "Au", "Au", "Au", "Au", "Au", "Au", "Au", "Au", "Au", "Au", "Au", "Au", "Au", "Au", "Au", "Au", "Au", "Au", "Au", "Au", "Au", "Au", "Au", "Au", "Au", "Pb", "Au", "Au", "Au", "Au", "Au", "Au", "Au", "Au", "Au", "Au", "Au", "Au", "Au", "Au", "Au", "Au", "Au", "Au", "Au", "Au", "Au", "Au", "Au", "Au", "Au", "Au", "Au", "Au", "Au", "Au", "Au", "Au", "Au", "Au", "Au", "Au", "Au", "Au", "Au", "Au", "Au", "Au", "Au", "Au", "Au", "Au", "Au", "Au", "Au", "Au", "Au", "Au", "Au", "Au", "Au", "Au", "Au", "Au", "Au", "Au", "Au", "Au", "Au", "Au"], "cell": [[8.748961, 0.0, 0.0], [0.0, 9.672341, 0.0], [-1.45816, 0.322411, 20.203903]], "positions": [[1.458905, 0.789328, 15.90418], [1.462739, 3.411508, 17.048352], [0.007126, 1.231635, 18.372655], [0.008147, 3.854954, 19.547662], [2.921592, 1.341299, 0.646573], [2.921402, 3.97192, 1.813929], [1.461192, 1.853492, 3.155371], [1.480224, 4.481308, 4.312571], [0.007521, 3.008025, 14.546523], [1.475211, 0.821447, 13.162613], [1.473589, 3.45724, 12.047317], [0.015245, 1.317905, 10.690335], [2.924009, 3.917965, 9.564062], [1.461679, 1.824113, 8.202454], [1.473437, 4.458876, 7.060687], [2.91835, 2.203233, 5.682123], [2.913686, 5.624724, 15.910838], [2.920507, 8.254648, 17.051039], [1.466423, 6.060994, 18.367333], [1.468982, 8.694019, 19.554814], [4.383584, 6.16778, 0.614113], [4.384886, 8.787972, 1.843446], [2.897336, 6.626, 3.068017], [2.891134, 9.296139, 4.300555], [1.467212, 7.850696, 14.548794], [2.937449, 5.651526, 13.177676], [2.932786, 8.291182, 12.042429], [1.459036, 6.135508, 10.738954], [4.386789, 8.735634, 9.536789], [2.898182, 6.595413, 8.285682], [2.88635, 9.273181, 7.080166], [4.385606, 6.931736, 5.677028], [4.374896, 0.789154, 15.905135], [4.377235, 3.414525, 17.048211], [2.923149, 1.220845, 18.371751], [2.925632, 3.838318, 19.546967], [5.842813, 1.342218, 0.646716], [5.850491, 3.971909, 1.815397], [4.387127, 1.736388, 3.126806], [4.389996, 4.308478, 4.269159], [2.92531, 3.005258, 14.54574], [4.390835, 0.812175, 13.164631], [4.390599, 3.443973, 12.048685], [2.929123, 1.281278, 10.696017], [5.852456, 3.917975, 9.564282], [4.387981, 1.711858, 8.229352], [4.382443, 4.294958, 7.105982], [5.855243, 2.204837, 5.681415], [5.828377, 5.627802, 15.90688], [5.835252, 8.260411, 17.04858], [4.380481, 6.06073, 18.363597], [4.381217, 8.694102, 19.553332], [7.314211, 6.199035, 0.602332], [7.312684, 8.84337, 1.823436], [5.877724, 6.626682, 3.066301], [5.884729, 9.294773, 4.301184], [4.38182, 7.845403, 14.545454], [5.851191, 5.650963, 13.175276], [5.845011, 8.291395, 12.04119], [4.390112, 6.10882, 10.726374], [7.316029, 8.781461, 9.559125], [5.874093, 6.595104, 8.285062], [5.881008, 9.273789, 7.08032], [7.346163, 7.11674, 5.679111], [7.292073, 0.792839, 15.905821], [7.293573, 3.416735, 17.049672], [5.837986, 1.232077, 18.371755], [5.84243, 3.854953, 19.548628], [0.007425, 1.377304, 0.652255], [0.011997, 4.022446, 1.829132], [7.313077, 1.853506, 3.155493], [7.301066, 4.481947, 4.312411], [5.840836, 3.006305, 14.546985], [7.305992, 0.820901, 13.163665], [7.30831, 3.456542, 12.047272], [5.850362, 1.28173, 10.696274], [0.014002, 3.965277, 9.547537], [7.312911, 1.824139, 8.201804], [7.292981, 4.459662, 7.060886], [0.012299, 2.290107, 5.680184], [0.002277, 5.627915, 15.919853], [0.005075, 8.26139, 17.051083], [7.295021, 6.067897, 18.351293], [7.299586, 8.712931, 19.542923], [1.451228, 6.19867, 0.603117], [1.455616, 8.84244, 1.823574], [0.013017, 6.671335, 3.141225], [0.014264, 9.331323, 4.307531], [7.297612, 7.850667, 14.547888], [0.019524, 5.653562, 13.193167], [0.014092, 8.304915, 12.055363], [7.322382, 6.134714, 10.737769], [1.457879, 8.782004, 9.558807], [0.01216, 6.638528, 8.211675], [0.009317, 9.309144, 7.073295], [1.424163, 7.115563, 5.678828]]}, "relaxed_by_dft_angstrom": {"symbols": ["Au", "Au", "Au", "Au", "Au", "Au", "Au", "Au", "Au", "Au", "Au", "Au", "Au", "Au", "Au", "Au", "Au", "Au", "Au", "Au", "Au", "Au", "Au", "Au", "Au", "Au", "Au", "Au", "Au", "Au", "Au", "Pb", "Au", "Au", "Au", "Au", "Au", "Au", "Au", "Au", "Au", "Au", "Au", "Au", "Au", "Au", "Au", "Au", "Au", "Au", "Au", "Au", "Au", "Au", "Au", "Au", "Au", "Au", "Au", "Au", "Au", "Au", "Au", "Au", "Au", "Au", "Au", "Au", "Au", "Au", "Au", "Au", "Au", "Au", "Au", "Au", "Au", "Au", "Au", "Au", "Au", "Au", "Au", "Au", "Au", "Au", "Au", "Au", "Au", "Au", "Au", "Au", "Au", "Au", "Au", "Au"], "cell": [[8.748961, 0.0, 0.0], [0.0, 9.672341, 0.0], [-1.45816, 0.322411, 20.203903]], "positions": [[1.46415, 0.789753, 15.905204], [1.463682, 3.414844, 17.051803], [0.006398, 1.23198, 18.37559], [0.005368, 3.861541, 19.548408], [2.925503, 1.354384, 0.649128], [2.924651, 3.979999, 1.815618], [1.46036, 1.840061, 3.150543], [1.477355, 4.459132, 4.308948], [0.009509, 3.00806, 14.545751], [1.473343, 0.826812, 13.160768], [1.47216, 3.46388, 12.046103], [0.013672, 1.310948, 10.693406], [2.927689, 3.924726, 9.563226], [1.461511, 1.808008, 8.206751], [1.472694, 4.431251, 7.062625], [2.916023, 2.206919, 5.682093], [2.917797, 5.626161, 15.912974], [2.923296, 8.258526, 17.052652], [1.464502, 6.071096, 18.367009], [1.469211, 8.704986, 19.560364], [4.384723, 6.184227, 0.614584], [4.385146, 8.807482, 1.854096], [2.900056, 6.623061, 3.070558], [2.88921, 9.293237, 4.304198], [1.470531, 7.852624, 14.54555], [2.933802, 5.662948, 13.177087], [2.933306, 8.305971, 12.036364], [1.459346, 6.135683, 10.736591], [4.3871, 8.753186, 9.524949], [2.899546, 6.584487, 8.28263], [2.883924, 9.264791, 7.077274], [4.386445, 6.96045, 5.678415], [4.379432, 0.789815, 15.906987], [4.378321, 3.414523, 17.051469], [2.921592, 1.229099, 18.372636], [2.922582, 3.855088, 19.546455], [5.839936, 1.3539, 0.647364], [5.844737, 3.979437, 1.814896], [4.385837, 1.75599, 3.142291], [4.388071, 4.341139, 4.276762], [2.927425, 3.010689, 14.544156], [4.389444, 0.823856, 13.163665], [4.389413, 3.460623, 12.04893], [2.931049, 1.294389, 10.695553], [5.846782, 3.92456, 9.562329], [4.386043, 1.725102, 8.213457], [4.385104, 4.324862, 7.09955], [5.855993, 2.206148, 5.68316], [5.830018, 5.622718, 15.907355], [5.83691, 8.258185, 17.050135], [4.381144, 6.069842, 18.363572], [4.378751, 8.706098, 19.560606], [7.312113, 6.198292, 0.606233], [7.311158, 8.840456, 1.8263], [5.874935, 6.622892, 3.071369], [5.887393, 9.292138, 4.302056], [4.385198, 7.852922, 14.543484], [5.852307, 5.663084, 13.172972], [5.843226, 8.306289, 12.036866], [4.387373, 6.125553, 10.729226], [7.311874, 8.779196, 9.554729], [5.871383, 6.585973, 8.283238], [5.885057, 9.266199, 7.075217], [7.348561, 7.075948, 5.68412], [7.29614, 0.787296, 15.905959], [7.295568, 3.413518, 17.048943], [5.839395, 1.231854, 18.374374], [5.839868, 3.859584, 19.548108], [0.008431, 1.372554, 0.648744], [0.010536, 4.013384, 1.826681], [7.3108, 1.841228, 3.151391], [7.298749, 4.459162, 4.309411], [5.842588, 3.009913, 14.542827], [7.305287, 0.826377, 13.161509], [7.30705, 3.463241, 12.044673], [5.844946, 1.294425, 10.693848], [0.012397, 3.956044, 9.549073], [7.312293, 1.80745, 8.206435], [7.295921, 4.431532, 7.062831], [0.011965, 2.249071, 5.679349], [0.004657, 5.624364, 15.917382], [0.009531, 8.259087, 17.04993], [7.294377, 6.067188, 18.351714], [7.298971, 8.706982, 19.546329], [1.454219, 6.198496, 0.607435], [1.46011, 8.838814, 1.827188], [0.011232, 6.65297, 3.138725], [0.013052, 9.306128, 4.308017], [7.299416, 7.849555, 14.546132], [0.018112, 5.655965, 13.187743], [0.012722, 8.305355, 12.051445], [7.316504, 6.136367, 10.734896], [1.462058, 8.778978, 9.555914], [0.012475, 6.616598, 8.218409], [0.010995, 9.279599, 7.073952], [1.424742, 7.076298, 5.678281]]}}, {"cell": "Σ11(113) tilt boundary with one Pb", "site": "in place of one Au, 0.2 Å from site 1, with like sites only 2.75 Å apart, 11 neighbours at 2.80–3.11 Å and the next at 3.91", "energy_from_the_grain_eV": -0.278, "k_mesh": [4, 4, 2], "energy_eV": -1262452.218552087, "stress_GPa": [[0.7466, 0.0117, -0.0131], [0.0117, 0.0422, 0.0558], [-0.0131, 0.0558, -0.6488]], "total_site_moment_bohr_magnetons": 0.0, "start_made_by": "relaxation in the learned potential PET-OMat", "start_angstrom": {"symbols": ["Au", "Au", "Au", "Au", "Au", "Au", "Au", "Au", "Au", "Au", "Au", "Au", "Au", "Au", "Au", "Au", "Au", "Au", "Au", "Au", "Au", "Au", "Au", "Au", "Au", "Au", "Au", "Au", "Au", "Au", "Au", "Au", "Au", "Au", "Au", "Au", "Au", "Au", "Au", "Au", "Au", "Au", "Au", "Au", "Au", "Au", "Au", "Au", "Au", "Au", "Au", "Au", "Au", "Au", "Au", "Au", "Au", "Au", "Au", "Au", "Au", "Au", "Au", "Au", "Au", "Au", "Au", "Au", "Au", "Au", "Au", "Pb", "Au", "Au", "Au", "Au", "Au", "Au", "Au", "Au", "Au", "Au", "Au", "Au", "Au", "Au", "Au", "Au", "Au", "Au", "Au", "Au", "Au", "Au", "Au", "Au"], "cell": [[8.748961, 0.0, 0.0], [0.0, 9.672341, 0.0], [-1.45816, 0.322411, 20.203903]], "positions": [[1.45645, 0.783489, 15.907272], [1.461935, 3.42282, 17.023256], [0.007605, 1.244373, 18.36836], [0.015678, 3.889372, 19.5164], [2.927975, 1.426664, 0.63867], [2.931845, 4.044616, 1.795347], [1.470759, 1.868299, 3.169172], [1.529641, 4.487107, 4.29088], [0.003119, 2.991519, 14.543982], [1.471581, 0.788555, 13.169312], [1.481878, 3.42739, 12.058807], [0.012676, 1.231294, 10.711073], [2.927021, 3.907722, 9.533127], [1.482886, 1.740026, 8.231648], [1.450672, 4.370505, 7.050637], [2.929456, 2.225683, 5.691581], [2.915915, 5.627975, 15.899044], [2.920451, 8.25906, 17.046173], [1.464665, 6.090723, 18.356725], [1.468666, 8.733259, 19.5453], [4.380919, 6.246069, 0.622812], [4.378359, 8.917516, 1.815396], [2.934242, 6.72388, 3.120767], [2.939014, 9.322904, 4.309372], [1.462958, 7.832213, 14.539874], [2.932786, 5.642182, 13.156482], [2.928096, 8.26638, 12.036003], [1.475115, 6.10167, 10.679678], [4.372343, 8.718678, 9.544282], [2.925332, 6.562623, 8.161747], [2.919454, 9.223714, 7.057095], [4.385354, 7.059506, 5.661177], [4.372912, 0.785026, 15.90749], [4.380212, 3.423867, 17.042482], [2.923177, 1.245326, 18.367129], [2.924113, 3.889623, 19.515068], [5.844267, 1.399822, 0.635577], [5.828931, 4.031351, 1.804812], [4.398271, 1.867954, 3.168874], [4.348641, 4.486249, 4.290238], [2.926752, 2.997668, 14.543374], [4.39059, 0.787245, 13.169231], [4.378996, 3.426874, 12.059417], [2.928095, 1.263249, 10.708644], [5.810005, 3.868054, 9.608868], [4.367385, 1.740031, 8.231764], [4.3906, 4.370986, 7.049822], [5.820175, 2.145326, 5.739003], [5.83047, 5.624345, 15.900872], [5.835239, 8.257943, 17.046709], [4.3861, 6.086135, 18.368418], [4.386171, 8.722978, 19.549573], [7.302067, 6.220621, 0.651094], [7.305636, 8.868026, 1.819688], [5.812352, 6.747402, 3.115172], [5.842634, 9.324967, 4.312693], [4.379978, 7.830248, 14.540403], [5.849256, 5.628457, 13.15752], [5.844951, 8.251904, 12.03616], [4.383669, 6.100873, 10.680512], [7.299323, 8.697671, 9.544497], [5.834869, 6.564644, 8.179186], [5.798047, 9.226058, 7.094327], [7.302317, 7.233402, 5.707882], [7.289042, 0.783991, 15.910482], [7.292888, 3.423948, 17.045534], [5.839163, 1.242414, 18.368891], [5.843596, 3.881888, 19.543874], [0.011103, 1.399447, 0.635784], [0.033742, 4.030937, 1.804559], [7.308751, 1.825526, 3.142305], [7.313552, 4.526928, 4.43861], [5.841609, 2.991562, 14.549832], [7.304906, 0.778536, 13.172799], [7.304137, 3.414054, 12.059953], [5.84329, 1.230953, 10.710861], [0.043532, 3.868656, 9.608624], [7.299687, 1.684431, 8.245701], [7.295233, 4.327357, 7.246361], [0.038054, 2.144301, 5.738683], [-0.003183, 5.625866, 15.899092], [0.001709, 8.258096, 17.046414], [7.293182, 6.086375, 18.368165], [7.299852, 8.722501, 19.55029], [1.473984, 6.245906, 0.623543], [1.484456, 8.917516, 1.81554], [0.054863, 6.746914, 3.115415], [0.035399, 9.324393, 4.312758], [7.296014, 7.824239, 14.541875], [0.017247, 5.629103, 13.156067], [0.010817, 8.252407, 12.0358], [7.303104, 6.077227, 10.679679], [1.477396, 8.719584, 9.544436], [0.014929, 6.564278, 8.17975], [0.041744, 9.225469, 7.094454], [1.471429, 7.058702, 5.661961]]}, "relaxed_by_dft_angstrom": {"symbols": ["Au", "Au", "Au", "Au", "Au", "Au", "Au", "Au", "Au", "Au", "Au", "Au", "Au", "Au", "Au", "Au", "Au", "Au", "Au", "Au", "Au", "Au", "Au", "Au", "Au", "Au", "Au", "Au", "Au", "Au", "Au", "Au", "Au", "Au", "Au", "Au", "Au", "Au", "Au", "Au", "Au", "Au", "Au", "Au", "Au", "Au", "Au", "Au", "Au", "Au", "Au", "Au", "Au", "Au", "Au", "Au", "Au", "Au", "Au", "Au", "Au", "Au", "Au", "Au", "Au", "Au", "Au", "Au", "Au", "Au", "Au", "Pb", "Au", "Au", "Au", "Au", "Au", "Au", "Au", "Au", "Au", "Au", "Au", "Au", "Au", "Au", "Au", "Au", "Au", "Au", "Au", "Au", "Au", "Au", "Au", "Au"], "cell": [[8.748961, 0.0, 0.0], [0.0, 9.672341, 0.0], [-1.45816, 0.322411, 20.203903]], "positions": [[1.461421, 0.788829, 15.913843], [1.463328, 3.431255, 17.032172], [0.007788, 1.256857, 18.371514], [0.012505, 3.898034, 19.523352], [2.927955, 1.428943, 0.640912], [2.930989, 4.038434, 1.804777], [1.46801, 1.857698, 3.170255], [1.522652, 4.477341, 4.298563], [0.006012, 2.996247, 14.541998], [1.472333, 0.790174, 13.173771], [1.476734, 3.430733, 12.054541], [0.014809, 1.245154, 10.715814], [2.926072, 3.911007, 9.541308], [1.481064, 1.73856, 8.229929], [1.452954, 4.36102, 7.054609], [2.928622, 2.204359, 5.690526], [2.919535, 5.629262, 15.898973], [2.924217, 8.264438, 17.048331], [1.466581, 6.096157, 18.361691], [1.466819, 8.735233, 19.544776], [4.384475, 6.241961, 0.629426], [4.375213, 8.90759, 1.81085], [2.930234, 6.713487, 3.131075], [2.933807, 9.309537, 4.307923], [1.467005, 7.83179, 14.540821], [2.931205, 5.640523, 13.154551], [2.926779, 8.269626, 12.033931], [1.469212, 6.106905, 10.680754], [4.376991, 8.724656, 9.544947], [2.924771, 6.560814, 8.170572], [2.924722, 9.219152, 7.062184], [4.381532, 7.049317, 5.670218], [4.376486, 0.79453, 15.914283], [4.384165, 3.434333, 17.046075], [2.921422, 1.256257, 18.372067], [2.923871, 3.896881, 19.524023], [5.844741, 1.399711, 0.635567], [5.827449, 4.021227, 1.813155], [4.395589, 1.857033, 3.168719], [4.348563, 4.476792, 4.294244], [2.926326, 2.995581, 14.546423], [4.390812, 0.787461, 13.172797], [4.378336, 3.429305, 12.054485], [2.927415, 1.265651, 10.709581], [5.815702, 3.877946, 9.591428], [4.370111, 1.739337, 8.230437], [4.39375, 4.362735, 7.051927], [5.819556, 2.125211, 5.735265], [5.834993, 5.631016, 15.898637], [5.837557, 8.266321, 17.046206], [4.386013, 6.093223, 18.365409], [4.385087, 8.726926, 19.548677], [7.302644, 6.216835, 0.650842], [7.303696, 8.859214, 1.814658], [5.807737, 6.735974, 3.119031], [5.831531, 9.311681, 4.306315], [4.383705, 7.832713, 14.538712], [5.848074, 5.632767, 13.153971], [5.845781, 8.260611, 12.03206], [4.384263, 6.107022, 10.68099], [7.301192, 8.713282, 9.542084], [5.842871, 6.561513, 8.174128], [5.800978, 9.218165, 7.09079], [7.301384, 7.221892, 5.694728], [7.293476, 0.792363, 15.91462], [7.293891, 3.433993, 17.044032], [5.839522, 1.254782, 18.370367], [5.843073, 3.891351, 19.550702], [0.011039, 1.400745, 0.635929], [0.037237, 4.021316, 1.813721], [7.305913, 1.811579, 3.143571], [7.309015, 4.520029, 4.428696], [5.841867, 2.997894, 14.542591], [7.304452, 0.787276, 13.173604], [7.302982, 3.425247, 12.047247], [5.840243, 1.245272, 10.714486], [0.035693, 3.877333, 9.591505], [7.300607, 1.679509, 8.249282], [7.298554, 4.306363, 7.216499], [0.036705, 2.124199, 5.734048], [0.002076, 5.630029, 15.89896], [0.004611, 8.264643, 17.047425], [7.293615, 6.095198, 18.365614], [7.298358, 8.727578, 19.547928], [1.473611, 6.24306, 0.627701], [1.483112, 8.909311, 1.811398], [0.054869, 6.734285, 3.116075], [0.034416, 9.309841, 4.307072], [7.298737, 7.832485, 14.538618], [0.014457, 5.633744, 13.153745], [0.011404, 8.26214, 12.034977], [7.301804, 6.092826, 10.676617], [1.475733, 8.725749, 9.544924], [0.007799, 6.561635, 8.174893], [0.047604, 9.217487, 7.091541], [1.47165, 7.052122, 5.671033]]}}, {"cell": "Σ11(113) tilt boundary with one Pb", "site": "in place of one Au, 0.1 Å from site 2, with like sites only 2.92 Å apart, 12 neighbours at 2.94–3.05 Å and the next at 4.05", "energy_from_the_grain_eV": -0.08, "k_mesh": [4, 4, 2], "energy_eV": -1262452.0123270527, "stress_GPa": [[0.7244, 0.0152, -0.0115], [0.0152, 0.1888, -0.0244], [-0.0115, -0.0244, -0.7963]], "total_site_moment_bohr_magnetons": 0.0, "start_made_by": "relaxation in the learned potential PET-OMat", "start_angstrom": {"symbols": ["Au", "Pb", "Au", "Au", "Au", "Au", "Au", "Au", "Au", "Au", "Au", "Au", "Au", "Au", "Au", "Au", "Au", "Au", "Au", "Au", "Au", "Au", "Au", "Au", "Au", "Au", "Au", "Au", "Au", "Au", "Au", "Au", "Au", "Au", "Au", "Au", "Au", "Au", "Au", "Au", "Au", "Au", "Au", "Au", "Au", "Au", "Au", "Au", "Au", "Au", "Au", "Au", "Au", "Au", "Au", "Au", "Au", "Au", "Au", "Au", "Au", "Au", "Au", "Au", "Au", "Au", "Au", "Au", "Au", "Au", "Au", "Au", "Au", "Au", "Au", "Au", "Au", "Au", "Au", "Au", "Au", "Au", "Au", "Au", "Au", "Au", "Au", "Au", "Au", "Au", "Au", "Au", "Au", "Au", "Au", "Au"], "cell": [[8.748961, 0.0, 0.0], [0.0, 9.672341, 0.0], [-1.45816, 0.322411, 20.203903]], "positions": [[1.461509, 0.678402, 15.863851], [1.46103, 3.409243, 17.008154], [-0.028008, 1.183203, 18.418111], [-0.017822, 3.873899, 19.626722], [2.925993, 1.387225, 0.66441], [2.929946, 4.005431, 1.869415], [1.474441, 1.803808, 3.176535], [1.479805, 4.430967, 4.328692], [-0.036087, 2.997971, 14.440377], [1.47005, 0.828256, 13.132544], [1.472564, 3.464015, 11.983344], [0.010773, 1.292033, 10.670104], [2.92907, 3.930634, 9.518425], [1.470226, 1.762409, 8.182899], [1.463984, 4.403038, 7.063184], [2.928458, 2.209342, 5.682284], [2.96484, 5.701094, 15.871478], [2.939141, 8.260473, 17.081392], [1.465974, 6.134196, 18.410041], [1.46904, 8.72524, 19.610319], [4.387653, 6.206676, 0.688376], [4.38891, 8.839214, 1.860075], [2.932076, 6.646239, 3.184374], [2.931504, 9.269533, 4.322833], [1.464123, 7.800083, 14.504992], [2.939494, 5.648435, 13.132978], [2.929019, 8.300159, 12.026414], [1.472823, 6.13867, 10.67135], [4.382533, 8.764659, 9.528079], [2.92558, 6.601924, 8.183823], [2.923516, 9.237485, 7.062505], [4.385232, 7.048675, 5.686878], [4.370886, 0.814763, 15.904999], [4.416397, 3.436122, 17.047521], [2.957429, 1.183811, 18.417142], [2.953458, 3.874603, 19.626384], [5.852862, 1.358503, 0.684508], [5.857664, 3.99263, 1.887547], [4.387556, 1.803601, 3.176518], [4.391496, 4.430822, 4.32615], [2.960948, 2.997206, 14.438434], [4.399826, 0.824457, 13.143454], [4.408099, 3.467037, 11.978052], [2.932436, 1.293106, 10.669571], [5.842517, 3.93504, 9.508483], [4.384539, 1.76195, 8.179526], [4.37898, 4.404207, 7.058807], [5.844162, 2.209623, 5.686992], [5.828936, 5.668723, 15.89846], [5.839021, 8.275897, 17.060018], [4.378409, 6.059033, 18.388321], [4.403872, 8.668458, 19.597243], [7.30243, 6.172781, 0.680319], [7.303327, 8.820103, 1.865918], [5.849157, 6.641664, 3.185908], [5.845946, 9.267212, 4.32463], [4.391261, 7.897357, 14.523906], [5.851851, 5.671834, 13.151902], [5.844152, 8.297332, 12.011216], [4.387513, 6.140118, 10.672912], [7.304239, 8.763871, 9.529679], [5.841686, 6.604427, 8.186003], [5.841135, 9.238304, 7.063245], [7.301743, 7.051885, 5.689076], [7.300656, 0.813926, 15.904587], [7.254583, 3.434272, 17.046891], [5.839885, 1.226571, 18.390512], [5.84324, 3.856618, 19.585708], [-0.001736, 1.35798, 0.68507], [0.003906, 3.992311, 1.888135], [7.305398, 1.800213, 3.191291], [7.309879, 4.435437, 4.34517], [5.837292, 3.031632, 14.517333], [7.291061, 0.824418, 13.142692], [7.285769, 3.467413, 11.977941], [5.845339, 1.290864, 10.662732], [0.013643, 3.930257, 9.522841], [7.30352, 1.760241, 8.182624], [7.300568, 4.403887, 7.072872], [0.014318, 2.209034, 5.686834], [-0.057229, 5.701558, 15.872048], [-0.009838, 8.260717, 17.080535], [7.302579, 6.058488, 18.387964], [7.283469, 8.667785, 19.597222], [1.468239, 6.206344, 0.688066], [1.46826, 8.838822, 1.859948], [0.015465, 6.641084, 3.185952], [0.0176, 9.267266, 4.325504], [7.285332, 7.897201, 14.522852], [0.015981, 5.647141, 13.133831], [0.011275, 8.298577, 12.026233], [7.305216, 6.139515, 10.673506], [1.47018, 8.766096, 9.534486], [0.011824, 6.604281, 8.18627], [0.009972, 9.238266, 7.064643], [1.469312, 7.048284, 5.685961]]}, "relaxed_by_dft_angstrom": {"symbols": ["Au", "Pb", "Au", "Au", "Au", "Au", "Au", "Au", "Au", "Au", "Au", "Au", "Au", "Au", "Au", "Au", "Au", "Au", "Au", "Au", "Au", "Au", "Au", "Au", "Au", "Au", "Au", "Au", "Au", "Au", "Au", "Au", "Au", "Au", "Au", "Au", "Au", "Au", "Au", "Au", "Au", "Au", "Au", "Au", "Au", "Au", "Au", "Au", "Au", "Au", "Au", "Au", "Au", "Au", "Au", "Au", "Au", "Au", "Au", "Au", "Au", "Au", "Au", "Au", "Au", "Au", "Au", "Au", "Au", "Au", "Au", "Au", "Au", "Au", "Au", "Au", "Au", "Au", "Au", "Au", "Au", "Au", "Au", "Au", "Au", "Au", "Au", "Au", "Au", "Au", "Au", "Au", "Au", "Au", "Au", "Au"], "cell": [[8.748961, 0.0, 0.0], [0.0, 9.672341, 0.0], [-1.45816, 0.322411, 20.203903]], "positions": [[1.460895, 0.708703, 15.865597], [1.463567, 3.420334, 16.998451], [-0.025041, 1.19163, 18.414287], [-0.016176, 3.866922, 19.622427], [2.926106, 1.370295, 0.666202], [2.927486, 3.994393, 1.868965], [1.474192, 1.798285, 3.17852], [1.477047, 4.431946, 4.325847], [-0.028136, 3.010155, 14.439158], [1.473154, 0.82793, 13.132607], [1.472899, 3.4716, 11.991791], [0.010812, 1.294863, 10.675232], [2.926698, 3.930944, 9.519834], [1.468271, 1.76117, 8.184456], [1.465063, 4.402106, 7.063883], [2.928644, 2.209538, 5.685377], [2.9715, 5.71101, 15.88591], [2.93669, 8.275485, 17.08116], [1.465164, 6.125384, 18.412573], [1.468011, 8.716544, 19.605978], [4.387043, 6.193243, 0.685002], [4.388785, 8.826368, 1.85753], [2.931019, 6.64291, 3.18212], [2.932145, 9.269566, 4.322471], [1.466271, 7.818222, 14.517731], [2.936285, 5.65819, 13.144619], [2.927771, 8.299142, 12.024295], [1.468898, 6.135555, 10.677329], [4.3837, 8.761505, 9.527562], [2.924221, 6.602612, 8.186102], [2.924646, 9.237242, 7.064158], [4.386906, 7.048025, 5.684314], [4.370627, 0.827701, 15.904172], [4.418076, 3.443426, 17.056559], [2.956467, 1.193453, 18.41444], [2.947277, 3.867534, 19.62438], [5.849825, 1.347052, 0.681732], [5.853496, 3.983523, 1.882742], [4.384739, 1.800203, 3.177403], [4.390894, 4.431566, 4.322503], [2.970576, 3.011711, 14.44131], [4.400589, 0.824501, 13.142753], [4.403876, 3.470396, 11.980419], [2.930121, 1.294425, 10.672678], [5.841387, 3.933027, 9.509233], [4.384906, 1.760659, 8.182295], [4.37765, 4.403028, 7.059756], [5.844304, 2.21123, 5.686195], [5.834235, 5.676965, 15.897518], [5.838377, 8.283299, 17.059483], [4.379551, 6.058311, 18.389048], [4.399243, 8.663869, 19.592444], [7.301721, 6.165629, 0.676382], [7.303478, 8.811894, 1.858537], [5.848674, 6.637056, 3.180746], [5.845796, 9.26867, 4.320167], [4.394116, 7.905719, 14.526559], [5.847701, 5.671511, 13.151645], [5.843955, 8.294755, 12.010263], [4.383691, 6.135924, 10.675095], [7.303452, 8.762829, 9.528554], [5.842894, 6.598595, 8.184043], [5.842839, 9.23544, 7.063035], [7.303595, 7.050434, 5.684361], [7.303405, 0.825712, 15.904767], [7.257558, 3.444129, 17.049945], [5.84093, 1.220889, 18.392186], [5.841535, 3.848348, 19.593741], [0.003587, 1.345226, 0.682244], [0.004724, 3.981921, 1.883946], [7.302676, 1.79641, 3.182501], [7.308237, 4.434043, 4.336234], [5.843592, 3.039368, 14.516603], [7.29244, 0.82543, 13.143482], [7.286488, 3.469476, 11.98066], [5.844513, 1.290058, 10.665], [0.01245, 3.929461, 9.523383], [7.303856, 1.759043, 8.184196], [7.301898, 4.400714, 7.069376], [0.011694, 2.209411, 5.685119], [-0.050178, 5.709451, 15.883087], [-0.008419, 8.272521, 17.079782], [7.29913, 6.056545, 18.387653], [7.285482, 8.661837, 19.591915], [1.467337, 6.192648, 0.684677], [1.469497, 8.825301, 1.858741], [0.013669, 6.636376, 3.18081], [0.015525, 9.267862, 4.319666], [7.286652, 7.905287, 14.526038], [0.00989, 5.65642, 13.143152], [0.010051, 8.298843, 12.026216], [7.303218, 6.134557, 10.674622], [1.468021, 8.765214, 9.534846], [0.010622, 6.601866, 8.186386], [0.011876, 9.236116, 7.062616], [1.471659, 7.048971, 5.684523]]}}, {"cell": "clean Σ5(100) twist boundary", "k_mesh": [4, 4, 2], "energy_eV": -1316346.947718376, "stress_GPa": [[1.8846, -0.038, -0.0541], [-0.038, 1.7833, 0.018], [-0.0541, 0.018, 0.1908]], "total_site_moment_bohr_magnetons": 0.0, "start_made_by": "relaxation in the learned potential PET-OMat", "start_angstrom": {"symbols": ["Au", "Au", "Au", "Au", "Au", "Au", "Au", "Au", "Au", "Au", "Au", "Au", "Au", "Au", "Au", "Au", "Au", "Au", "Au", "Au", "Au", "Au", "Au", "Au", "Au", "Au", "Au", "Au", "Au", "Au", "Au", "Au", "Au", "Au", "Au", "Au", "Au", "Au", "Au", "Au", "Au", "Au", "Au", "Au", "Au", "Au", "Au", "Au", "Au", "Au", "Au", "Au", "Au", "Au", "Au", "Au", "Au", "Au", "Au", "Au", "Au", "Au", "Au", "Au", "Au", "Au", "Au", "Au", "Au", "Au", "Au", "Au", "Au", "Au", "Au", "Au", "Au", "Au", "Au", "Au", "Au", "Au", "Au", "Au", "Au", "Au", "Au", "Au", "Au", "Au", "Au", "Au", "Au", "Au", "Au", "Au", "Au", "Au", "Au", "Au"], "cell": [[8.748961, -2.91632, 0.0], [2.91632, 8.748961, 0.0], [1.749792, -0.583264, 21.268301]], "positions": [[10.52832, 2.248546, 17.20622], [4.685574, 2.324675, 16.860195], [4.673985, 5.31329, 17.206249], [7.675675, 2.337467, 17.205697], [10.43812, -0.601266, 17.205359], [11.928068, 3.802462, 19.191777], [6.127068, 3.735578, 19.197805], [9.05504, 0.870618, 19.289798], [3.24663, 0.924336, 19.188972], [3.276237, 3.7679, 19.193999], [0.018773, 0.001207, 0.010574], [10.527249, -0.582976, 21.277035], [10.520151, 2.338549, 21.267928], [2.93247, 2.913242, 0.02152], [2.925372, 5.834768, 0.012413], [1.524553, 1.449329, 2.097671], [10.176384, 1.483891, 2.09545], [10.205991, 4.327455, 2.100476], [4.397581, 4.381173, 1.99965], [7.325553, 1.516214, 2.091643], [2.9243, 3.003246, 4.083229], [3.014501, 5.853057, 4.08409], [5.776946, 2.914324, 4.083752], [8.778636, -0.061499, 4.0832], [8.767047, 2.927117, 4.429254], [2.695462, 1.97962, 14.71824], [10.855504, 3.252784, 14.71735], [4.333188, 4.31359, 14.71738], [6.668658, 2.67314, 14.717902], [9.053063, 0.868845, 15.063404], [4.685056, 2.32728, 12.633801], [4.145741, 6.396571, 12.731822], [9.364015, -1.114792, 12.734627], [8.74641, 2.862464, 12.725794], [11.046468, 1.177823, 12.729601], [9.642631, -3.206745, 10.644724], [9.058894, 0.871101, 10.633778], [2.635133, 2.047729, 10.646564], [10.817488, 3.204062, 10.642885], [4.393726, 4.380691, 10.655671], [8.767564, 2.924512, 8.655648], [2.406153, 4.073968, 8.559848], [4.706211, 2.389328, 8.563655], [4.088606, 6.366584, 8.554822], [9.30688, -1.14478, 8.557627], [10.757159, 3.272172, 6.571209], [4.399557, 4.382946, 6.226045], [6.783963, 2.578652, 6.571547], [9.119432, 0.938202, 6.572069], [2.597117, 1.999008, 6.572098], [4.695679, -0.667775, 17.20622], [10.518215, 5.240995, 16.860195], [7.590305, -0.519351, 17.206249], [1.843034, -0.578853, 17.205697], [7.521799, 5.231375, 17.205359], [6.095427, 0.886142, 19.191777], [9.043388, -2.097063, 19.197805], [6.138719, 6.703259, 19.289798], [9.079271, 3.840657, 19.188972], [9.108878, 6.684221, 19.193999], [5.851414, 2.917528, 0.010574], [7.610928, 5.249665, 21.277035], [4.68751, -0.577771, 21.267928], [8.765111, 5.829563, 0.02152], [5.841692, 0.002127, 0.012413], [7.357194, 4.36565, 2.097671], [4.343743, -1.432429, 2.09545], [4.37335, 1.411135, 2.100476], [7.313901, -1.451468, 1.99965], [4.409232, 7.348855, 2.091643], [8.756941, 5.919566, 4.083229], [5.930821, 0.020416, 4.08409], [11.609587, 5.830644, 4.083752], [5.862316, 5.771142, 4.0832], [2.934406, 0.010796, 4.429254], [8.528103, 4.89594, 14.71824], [5.022863, 0.336463, 14.71735], [7.249509, -1.519051, 14.71738], [9.584978, -3.159501, 14.717902], [6.136743, 6.701486, 15.063404], [10.517697, 5.2436, 12.633801], [7.062061, 0.56393, 12.731822], [6.447695, 4.717849, 12.734627], [2.913769, -0.053857, 12.725794], [5.213827, -1.738497, 12.729601], [6.72631, 2.625896, 10.644724], [6.142574, 6.703742, 10.633778], [8.467774, 4.96405, 10.646564], [4.984847, 0.287742, 10.642885], [7.310047, -1.45195, 10.655671], [2.934923, 0.008191, 8.655648], [5.322473, -1.758673, 8.559848], [10.538852, 5.305648, 8.563655], [7.004926, 0.533943, 8.554822], [6.39056, 4.687861, 8.557627], [4.924518, 0.355851, 6.571209], [7.315878, -1.449695, 6.226045], [3.867642, 8.411293, 6.571547], [6.203112, 6.770843, 6.572069], [8.429758, 4.915328, 6.572098]]}, "relaxed_by_dft_angstrom": {"symbols": ["Au", "Au", "Au", "Au", "Au", "Au", "Au", "Au", "Au", "Au", "Au", "Au", "Au", "Au", "Au", "Au", "Au", "Au", "Au", "Au", "Au", "Au", "Au", "Au", "Au", "Au", "Au", "Au", "Au", "Au", "Au", "Au", "Au", "Au", "Au", "Au", "Au", "Au", "Au", "Au", "Au", "Au", "Au", "Au", "Au", "Au", "Au", "Au", "Au", "Au", "Au", "Au", "Au", "Au", "Au", "Au", "Au", "Au", "Au", "Au", "Au", "Au", "Au", "Au", "Au", "Au", "Au", "Au", "Au", "Au", "Au", "Au", "Au", "Au", "Au", "Au", "Au", "Au", "Au", "Au", "Au", "Au", "Au", "Au", "Au", "Au", "Au", "Au", "Au", "Au", "Au", "Au", "Au", "Au", "Au", "Au", "Au", "Au", "Au", "Au"], "cell": [[8.748961, -2.91632, 0.0], [2.91632, 8.748961, 0.0], [1.749792, -0.583264, 21.268301]], "positions": [[10.526207, 2.264002, 17.208182], [4.684093, 2.327112, 16.847706], [4.674184, 5.304876, 17.207951], [7.659124, 2.337966, 17.210229], [10.451172, -0.59909, 17.207412], [11.932421, 3.810074, 19.191038], [6.125629, 3.748337, 19.205041], [9.05925, 0.8701, 19.289341], [3.245659, 0.915497, 19.188831], [3.271506, 3.769402, 19.191925], [0.018774, 0.001207, 0.010574], [10.532606, -0.584734, 21.27878], [10.524332, 2.340078, 21.271041], [2.928289, 2.911713, 0.018408], [2.920015, 5.836526, 0.010669], [1.5202, 1.441717, 2.098411], [10.181115, 1.48239, 2.097524], [10.206961, 4.336295, 2.100617], [4.393371, 4.381691, 2.000107], [7.326992, 1.503454, 2.084407], [2.926414, 2.98779, 4.081267], [3.001449, 5.850881, 4.082037], [5.793497, 2.913825, 4.07922], [8.778437, -0.053084, 4.081498], [8.768527, 2.92468, 4.441743], [2.686326, 1.989192, 14.716188], [10.850295, 3.246172, 14.715649], [4.344153, 4.324686, 14.715418], [6.682198, 2.663608, 14.71337], [9.05571, 0.869907, 15.075893], [4.681378, 2.329391, 12.634258], [4.146825, 6.405272, 12.732562], [9.359488, -1.122446, 12.734768], [8.755216, 2.871808, 12.718558], [11.051153, 1.176186, 12.731675], [9.642631, -3.206745, 10.644724], [9.061322, 0.867369, 10.63689], [2.629792, 2.049537, 10.64482], [10.822828, 3.202255, 10.644629], [4.391299, 4.384423, 10.652558], [8.771243, 2.922401, 8.655191], [2.401467, 4.075605, 8.557774], [4.697404, 2.379983, 8.570891], [4.093133, 6.374237, 8.554681], [9.305796, -1.153481, 8.556887], [10.766295, 3.262599, 6.573261], [4.396911, 4.381885, 6.213555], [6.770423, 2.588183, 6.576078], [9.108468, 0.927105, 6.574031], [2.602325, 2.005619, 6.5738], [4.693566, -0.652319, 17.208182], [10.516734, 5.243432, 16.847706], [7.590505, -0.527765, 17.207951], [1.826484, -0.578354, 17.210229], [7.534852, 5.233551, 17.207412], [6.09978, 0.893754, 19.191038], [9.041949, -2.084303, 19.205041], [6.142929, 6.702741, 19.289341], [9.0783, 3.831817, 19.188831], [9.104147, 6.685722, 19.191925], [5.851414, 2.917528, 0.010574], [7.616285, 5.247906, 21.27878], [4.691691, -0.576242, 21.271041], [8.760929, 5.828033, 0.018408], [5.836336, 0.003885, 0.010669], [7.352841, 4.358038, 2.098411], [4.348474, -1.433931, 2.097524], [4.374321, 1.419974, 2.100617], [7.309692, -1.450949, 2.000107], [4.410671, 7.336095, 2.084407], [8.759055, 5.90411, 4.081267], [5.917769, 0.018241, 4.082037], [11.626137, 5.830146, 4.07922], [5.862116, 5.779556, 4.081498], [2.935887, 0.008359, 4.441743], [8.518966, 4.905513, 14.716188], [5.017655, 0.329852, 14.715649], [7.260473, -1.507954, 14.715418], [9.598518, -3.169032, 14.71337], [6.139389, 6.702547, 15.075893], [10.514018, 5.245711, 12.634258], [7.063145, 0.572632, 12.732562], [6.443167, 4.710195, 12.734768], [2.922576, -0.044512, 12.718558], [5.218513, -1.740134, 12.731675], [6.72631, 2.625896, 10.644724], [6.145001, 6.700009, 10.63689], [8.462433, 4.965857, 10.64482], [4.990188, 0.285934, 10.644629], [7.307619, -1.448218, 10.652558], [2.938603, 0.00608, 8.655191], [5.317788, -1.757035, 8.557774], [10.530045, 5.296304, 8.570891], [7.009453, 0.541597, 8.554681], [6.389475, 4.67916, 8.556887], [4.933654, 0.346279, 6.573261], [7.313232, -1.450756, 6.213555], [3.854103, 8.420824, 6.576078], [6.192147, 6.759746, 6.574031], [8.434966, 4.92194, 6.5738]]}}, {"cell": "Σ5(100) twist boundary with one Pb", "site": "in place of one Au, 0.0 Å from site 2, 12 neighbours at 3.03–3.17 Å and the next at 4.03", "energy_from_the_grain_eV": -0.729, "k_mesh": [4, 4, 2], "energy_eV": -1315104.5182017048, "stress_GPa": [[1.0496, -0.0095, -0.0568], [-0.0095, 1.0126, 0.0232], [-0.0568, 0.0232, -0.4488]], "total_site_moment_bohr_magnetons": 0.0, "start_made_by": "relaxation in the learned potential PET-OMat", "start_angstrom": {"symbols": ["Au", "Au", "Au", "Au", "Au", "Au", "Au", "Au", "Au", "Au", "Au", "Au", "Au", "Au", "Au", "Au", "Au", "Au", "Au", "Au", "Au", "Au", "Au", "Au", "Pb", "Au", "Au", "Au", "Au", "Au", "Au", "Au", "Au", "Au", "Au", "Au", "Au", "Au", "Au", "Au", "Au", "Au", "Au", "Au", "Au", "Au", "Au", "Au", "Au", "Au", "Au", "Au", "Au", "Au", "Au", "Au", "Au", "Au", "Au", "Au", "Au", "Au", "Au", "Au", "Au", "Au", "Au", "Au", "Au", "Au", "Au", "Au", "Au", "Au", "Au", "Au", "Au", "Au", "Au", "Au", "Au", "Au", "Au", "Au", "Au", "Au", "Au", "Au", "Au", "Au", "Au", "Au", "Au", "Au", "Au", "Au", "Au", "Au", "Au", "Au"], "cell": [[8.748961, -2.91632, 0.0], [2.91632, 8.748961, 0.0], [1.749792, -0.583264, 21.268301]], "positions": [[10.537378, 2.267879, 17.20999], [4.683255, 2.334079, 16.847697], [4.676367, 5.311772, 17.208028], [7.674014, 2.343337, 17.204366], [10.455076, -0.590595, 17.206647], [11.942075, 3.808684, 19.192279], [6.124768, 3.744968, 19.181261], [9.064071, 0.878286, 19.284208], [3.256625, 0.916051, 19.163828], [3.27097, 3.770894, 19.192089], [0.039035, 0.006073, -0.019174], [10.527983, -0.602022, 21.247835], [10.528783, 2.34141, 21.270214], [2.932753, 2.896405, -0.009058], [2.944615, 5.829521, -0.019506], [1.504348, 1.410626, 2.084831], [10.197429, 1.443384, 2.033561], [10.253396, 4.351403, 2.035511], [4.395412, 4.381634, 1.985543], [7.287812, 1.485149, 2.02002], [2.834851, 2.983982, 4.089282], [3.110498, 5.823231, 4.097393], [5.686736, 2.944577, 4.092921], [8.751996, -0.16098, 4.096638], [8.766103, 2.922542, 4.430764], [2.683238, 1.995042, 14.721132], [10.844007, 3.255788, 14.723199], [4.334454, 4.330786, 14.724917], [6.682017, 2.680241, 14.721708], [9.058155, 0.88084, 15.074778], [4.685734, 2.345903, 12.652845], [4.144118, 6.410358, 12.754934], [9.351131, -1.108827, 12.755599], [8.750775, 2.88443, 12.715747], [11.041399, 1.190665, 12.745261], [9.641139, -3.209704, 10.687752], [9.056763, 0.884882, 10.640774], [2.619987, 2.056751, 10.691496], [10.810415, 3.207009, 10.645336], [4.384365, 4.393096, 10.683456], [8.767687, 2.924236, 8.611612], [2.401928, 4.082302, 8.582838], [4.666814, 2.363845, 8.637585], [4.114431, 6.397503, 8.619115], [9.324004, -1.174675, 8.625212], [10.844149, 3.260588, 6.619941], [4.39208, 4.385292, 6.25263], [6.679291, 2.590919, 6.624906], [9.099207, 0.844259, 6.622178], [2.643907, 2.007393, 6.60244], [4.704528, -0.659796, 17.191785], [10.516344, 5.2473, 16.850675], [7.602831, -0.516753, 17.199139], [1.83529, -0.575928, 17.198832], [7.534069, 5.228862, 17.199314], [6.103015, 0.89176, 19.166982], [9.047165, -2.086837, 19.179476], [6.153897, 6.709938, 19.268232], [9.087546, 3.833723, 19.183395], [9.11152, 6.684514, 19.166038], [5.838572, 2.926031, -0.020476], [7.620362, 5.260369, 21.24742], [4.699642, -0.577451, 21.255186], [8.772309, 5.845781, -0.0091], [5.827126, 0.003794, -0.02317], [7.34211, 4.395068, 2.034706], [4.372994, -1.40366, 2.086329], [4.346436, 1.438969, 2.08895], [7.312728, -1.45085, 1.986475], [4.448005, 7.31582, 2.071962], [8.792432, 6.011172, 4.096018], [5.915951, 0.113426, 4.093057], [11.634, 5.737827, 4.085887], [5.959356, 5.781557, 4.089707], [2.935546, 0.008287, 4.452879], [8.518481, 4.910894, 14.715932], [5.020113, 0.349758, 14.719149], [7.248128, -1.500532, 14.721006], [9.584793, -3.156721, 14.720492], [6.137768, 6.709014, 15.074204], [10.505818, 5.246176, 12.644226], [7.068492, 0.589976, 12.746754], [6.442826, 4.715821, 12.744149], [2.921542, -0.040477, 12.743779], [5.219364, -1.734931, 12.748016], [6.731157, 2.636957, 10.644899], [6.15266, 6.70273, 10.675184], [8.464098, 4.960804, 10.64305], [4.992463, 0.300292, 10.688445], [7.306761, -1.44124, 10.686123], [2.938642, 0.009447, 8.690659], [5.298554, -1.728952, 8.622053], [10.525187, 5.30414, 8.597032], [7.010381, 0.540908, 8.582949], [6.381636, 4.678603, 8.581952], [4.929524, 0.299639, 6.601904], [7.311972, -1.450576, 6.252219], [3.851544, 8.46908, 6.605995], [6.141927, 6.760689, 6.602673], [8.435159, 5.006142, 6.621251]]}, "relaxed_by_dft_angstrom": {"symbols": ["Au", "Au", "Au", "Au", "Au", "Au", "Au", "Au", "Au", "Au", "Au", "Au", "Au", "Au", "Au", "Au", "Au", "Au", "Au", "Au", "Au", "Au", "Au", "Au", "Pb", "Au", "Au", "Au", "Au", "Au", "Au", "Au", "Au", "Au", "Au", "Au", "Au", "Au", "Au", "Au", "Au", "Au", "Au", "Au", "Au", "Au", "Au", "Au", "Au", "Au", "Au", "Au", "Au", "Au", "Au", "Au", "Au", "Au", "Au", "Au", "Au", "Au", "Au", "Au", "Au", "Au", "Au", "Au", "Au", "Au", "Au", "Au", "Au", "Au", "Au", "Au", "Au", "Au", "Au", "Au", "Au", "Au", "Au", "Au", "Au", "Au", "Au", "Au", "Au", "Au", "Au", "Au", "Au", "Au", "Au", "Au", "Au", "Au", "Au", "Au"], "cell": [[8.748961, -2.91632, 0.0], [2.91632, 8.748961, 0.0], [1.749792, -0.583264, 21.268301]], "positions": [[10.533022, 2.270748, 17.211031], [4.690098, 2.331345, 16.84641], [4.672239, 5.31211, 17.207186], [7.673515, 2.344834, 17.206406], [10.453207, -0.588971, 17.203156], [11.939934, 3.809718, 19.190988], [6.122786, 3.745331, 19.184315], [9.060687, 0.877367, 19.284153], [3.25586, 0.921477, 19.16401], [3.271598, 3.770764, 19.187716], [0.040518, 0.012346, -0.015759], [10.529707, -0.598389, 21.24825], [10.528644, 2.340885, 21.268215], [2.940369, 2.89454, -0.005816], [2.937436, 5.829459, -0.010854], [1.517682, 1.421338, 2.087604], [10.198559, 1.445642, 2.036434], [10.2451, 4.350615, 2.041121], [4.396273, 4.381737, 1.992517], [7.298011, 1.487071, 2.020277], [2.867174, 2.994047, 4.084574], [3.087129, 5.840293, 4.101081], [5.712231, 2.926951, 4.096185], [8.773952, -0.1412, 4.098125], [8.766615, 2.917385, 4.436102], [2.689667, 1.99471, 14.719109], [10.851265, 3.256586, 14.723214], [4.339828, 4.330246, 14.7221], [6.684078, 2.67575, 14.720055], [9.060814, 0.878894, 15.07618], [4.68605, 2.342803, 12.648925], [4.140905, 6.409351, 12.746322], [9.352917, -1.107334, 12.750583], [8.753146, 2.879484, 12.729682], [11.044983, 1.188501, 12.743887], [9.63785, -3.205302, 10.681688], [9.058881, 0.884061, 10.644496], [2.621312, 2.054834, 10.684022], [10.807911, 3.209976, 10.6511], [4.384762, 4.39117, 10.678902], [8.766066, 2.926727, 8.633316], [2.407834, 4.079628, 8.583432], [4.668359, 2.362931, 8.629374], [4.114536, 6.400129, 8.611339], [9.324122, -1.174717, 8.614128], [10.830066, 3.256156, 6.630888], [4.39388, 4.386214, 6.235847], [6.696454, 2.602317, 6.635783], [9.094599, 0.858425, 6.631563], [2.62088, 2.005505, 6.589965], [4.699659, -0.657529, 17.198051], [10.519601, 5.249588, 16.848905], [7.600148, -0.51769, 17.201843], [1.829884, -0.572646, 17.200539], [7.530874, 5.230934, 17.205006], [6.10601, 0.890847, 19.171373], [9.046105, -2.085289, 19.18246], [6.143081, 6.710106, 19.270508], [9.085631, 3.836028, 19.185889], [9.108888, 6.682813, 19.169529], [5.840609, 2.926548, -0.0141], [7.611183, 5.263798, 21.249608], [4.69526, -0.578417, 21.252809], [8.773361, 5.84179, -0.003296], [5.825202, -0.00405, -0.016481], [7.339295, 4.39186, 2.036844], [4.362259, -1.41533, 2.086507], [4.358915, 1.426254, 2.091845], [7.316279, -1.451452, 1.991779], [4.435002, 7.326638, 2.076208], [8.773348, 5.985393, 4.096448], [5.929678, 0.082665, 4.082854], [11.624423, 5.764575, 4.08206], [5.92937, 5.774728, 4.084923], [2.937943, 0.008412, 4.450713], [8.520528, 4.90956, 14.722195], [5.022089, 0.343483, 14.719683], [7.253767, -1.501597, 14.72067], [9.590595, -3.15493, 14.715445], [6.136799, 6.706771, 15.07793], [10.505854, 5.248953, 12.645603], [7.065748, 0.584034, 12.744476], [6.442073, 4.716032, 12.747542], [2.921197, -0.042068, 12.740469], [5.21778, -1.737163, 12.747626], [6.732035, 2.63199, 10.653422], [6.146276, 6.704877, 10.670592], [8.457535, 4.961718, 10.653997], [4.988004, 0.296874, 10.683068], [7.304514, -1.441872, 10.680163], [2.935477, 0.010792, 8.677432], [5.292202, -1.724979, 8.615938], [10.524692, 5.312633, 8.597893], [7.006272, 0.535525, 8.582872], [6.375328, 4.683583, 8.584505], [4.932507, 0.332348, 6.585673], [7.311376, -1.449718, 6.233541], [3.854052, 8.440967, 6.593241], [6.174077, 6.764874, 6.589363], [8.444012, 4.994024, 6.632863]]}}, {"cell": "Σ5(100) twist boundary with one Pb", "site": "in place of one Au, 0.3 Å from site 1, with like sites only 2.70 Å apart, 11 neighbours at 2.77–3.42 Å and the next at 3.75", "energy_from_the_grain_eV": -0.601, "k_mesh": [4, 4, 2], "energy_eV": -1315104.3906624042, "stress_GPa": [[0.9254, -0.0294, -0.1805], [-0.0294, 1.0364, 0.223], [-0.1805, 0.223, -0.4474]], "total_site_moment_bohr_magnetons": 0.0, "start_made_by": "relaxation in the learned potential PET-OMat", "start_angstrom": {"symbols": ["Au", "Au", "Au", "Au", "Au", "Au", "Au", "Au", "Au", "Au", "Au", "Au", "Au", "Au", "Au", "Au", "Au", "Au", "Au", "Au", "Au", "Au", "Au", "Au", "Au", "Au", "Au", "Au", "Au", "Au", "Au", "Au", "Au", "Au", "Au", "Au", "Au", "Au", "Au", "Au", "Au", "Au", "Au", "Au", "Au", "Au", "Au", "Pb", "Au", "Au", "Au", "Au", "Au", "Au", "Au", "Au", "Au", "Au", "Au", "Au", "Au", "Au", "Au", "Au", "Au", "Au", "Au", "Au", "Au", "Au", "Au", "Au", "Au", "Au", "Au", "Au", "Au", "Au", "Au", "Au", "Au", "Au", "Au", "Au", "Au", "Au", "Au", "Au", "Au", "Au", "Au", "Au", "Au", "Au", "Au", "Au", "Au", "Au", "Au", "Au"], "cell": [[8.748961, -2.91632, 0.0], [2.91632, 8.748961, 0.0], [1.749792, -0.583264, 21.268301]], "positions": [[10.468893, 2.318625, 17.235366], [4.677477, 2.344742, 16.863978], [4.619659, 5.368408, 17.186048], [7.628895, 2.403971, 17.221851], [10.418983, -0.532362, 17.208732], [11.892897, 3.886357, 19.178509], [6.068539, 3.822669, 19.191152], [9.002974, 0.936905, 19.29359], [3.196566, 0.996592, 19.189433], [3.221613, 3.847754, 19.192792], [-0.017798, 0.109857, -0.014573], [10.456856, -0.483435, 21.278384], [10.465018, 2.432355, 21.274773], [2.847592, 3.007525, 3.3e-05], [2.85683, 5.950232, -0.027094], [1.413477, 1.585557, 2.098018], [10.115574, 1.607486, 2.085922], [10.213173, 4.484468, 2.067461], [4.27201, 4.523088, 1.950263], [7.208257, 1.620227, 2.055894], [2.694879, 3.105919, 4.157343], [3.04043, 5.998214, 4.07449], [5.565149, 3.06154, 3.949899], [8.578059, 0.139545, 4.053036], [8.929439, 3.115584, 4.330876], [2.713727, 1.924108, 14.762738], [10.902485, 3.18498, 14.730993], [4.397671, 4.261333, 14.732692], [6.711383, 2.588465, 14.702245], [9.070367, 0.860667, 15.076549], [4.72072, 2.256181, 12.649439], [4.194278, 6.326867, 12.765246], [9.400169, -1.176582, 12.771639], [8.808999, 2.796325, 12.728402], [11.10125, 1.098142, 12.760352], [9.685442, -3.281026, 10.694827], [9.141107, 0.783157, 10.633784], [2.671365, 1.950581, 10.691463], [10.890554, 3.117086, 10.684004], [4.450134, 4.285803, 10.676096], [8.866143, 2.830312, 8.646932], [2.520642, 3.966621, 8.591556], [4.777135, 2.19793, 8.639577], [4.122656, 6.302615, 8.604914], [9.425183, -1.236649, 8.551107], [10.788856, 3.276288, 6.593998], [4.287801, 4.402484, 6.205654], [6.830359, 2.415764, 6.348515], [9.418935, 0.806263, 6.523701], [2.852876, 1.857426, 6.577835], [4.652968, -0.606208, 17.227601], [10.508915, 5.259645, 16.864899], [7.542919, -0.461789, 17.188223], [1.811455, -0.510249, 17.220428], [7.507572, 5.286308, 17.201248], [6.054699, 0.966867, 19.182288], [8.99541, -2.006251, 19.188718], [6.110647, 6.758067, 19.275865], [9.028083, 3.898769, 19.202754], [9.075117, 6.746756, 19.182586], [5.77501, 3.016604, 0.00749], [7.575112, 5.325431, 21.270844], [4.63581, -0.496649, 21.241132], [8.727327, 5.910887, 0.00298], [5.771119, 0.093033, -0.003448], [7.338304, 4.446819, 2.106018], [4.323721, -1.364594, 2.058454], [4.216068, 1.520897, 2.051591], [7.24293, -1.351119, 2.004751], [4.387394, 7.471376, 2.057798], [8.742708, 6.036292, 4.129529], [5.748263, 0.159019, 4.043088], [11.63355, 5.973162, 4.089527], [5.857513, 5.873967, 4.040366], [2.897226, 0.016743, 4.417419], [8.542322, 4.822483, 14.749909], [5.06368, 0.277593, 14.724601], [7.284875, -1.562076, 14.738214], [9.606005, -3.226473, 14.718955], [6.150349, 6.690529, 15.083768], [10.543998, 5.17853, 12.669311], [7.110423, 0.497808, 12.737131], [6.487705, 4.616154, 12.735852], [2.959487, -0.107351, 12.765512], [5.244749, -1.831849, 12.774338], [6.802442, 2.499721, 10.636063], [6.165913, 6.610033, 10.695089], [8.523391, 4.852233, 10.688037], [5.039088, 0.177551, 10.702828], [7.377719, -1.52453, 10.698102], [2.966101, -0.107891, 8.691676], [5.324449, -1.882708, 8.705607], [10.604132, 5.255579, 8.625607], [7.116931, 0.407311, 8.548867], [6.448738, 4.5259, 8.597755], [4.978834, -0.021644, 6.636812], [7.45233, -1.429665, 6.248613], [3.906895, 8.362841, 6.556356], [6.135868, 6.551079, 6.639832], [8.53833, 4.97989, 6.616945]]}, "relaxed_by_dft_angstrom": {"symbols": ["Au", "Au", "Au", "Au", "Au", "Au", "Au", "Au", "Au", "Au", "Au", "Au", "Au", "Au", "Au", "Au", "Au", "Au", "Au", "Au", "Au", "Au", "Au", "Au", "Au", "Au", "Au", "Au", "Au", "Au", "Au", "Au", "Au", "Au", "Au", "Au", "Au", "Au", "Au", "Au", "Au", "Au", "Au", "Au", "Au", "Au", "Au", "Pb", "Au", "Au", "Au", "Au", "Au", "Au", "Au", "Au", "Au", "Au", "Au", "Au", "Au", "Au", "Au", "Au", "Au", "Au", "Au", "Au", "Au", "Au", "Au", "Au", "Au", "Au", "Au", "Au", "Au", "Au", "Au", "Au", "Au", "Au", "Au", "Au", "Au", "Au", "Au", "Au", "Au", "Au", "Au", "Au", "Au", "Au", "Au", "Au", "Au", "Au", "Au", "Au"], "cell": [[8.748961, -2.91632, 0.0], [2.91632, 8.748961, 0.0], [1.749792, -0.583264, 21.268301]], "positions": [[10.467083, 2.320756, 17.234992], [4.678217, 2.349373, 16.859342], [4.616442, 5.368485, 17.185927], [7.629933, 2.409474, 17.222909], [10.420323, -0.531021, 17.208289], [11.886719, 3.890676, 19.178828], [6.066142, 3.826001, 19.194073], [8.997722, 0.943362, 19.293443], [3.200071, 1.002166, 19.189769], [3.218763, 3.851262, 19.192319], [-0.027672, 0.109277, -0.013811], [10.462108, -0.485017, 21.271405], [10.462311, 2.433572, 21.271161], [2.857835, 3.003844, 0.001901], [2.849352, 5.944003, -0.017185], [1.4279, 1.574057, 2.089887], [10.116176, 1.594623, 2.090204], [10.203357, 4.475745, 2.077901], [4.280771, 4.512175, 1.952715], [7.227144, 1.612424, 2.05744], [2.729884, 3.084272, 4.150882], [3.027902, 5.985025, 4.068808], [5.595283, 3.066168, 3.95277], [8.614894, 0.106685, 4.057789], [8.911667, 3.093517, 4.336408], [2.715078, 1.927486, 14.755714], [10.906241, 3.183713, 14.73025], [4.395736, 4.264527, 14.727633], [6.708409, 2.592518, 14.707681], [9.072299, 0.855889, 15.075282], [4.722113, 2.252371, 12.649096], [4.191728, 6.327235, 12.755249], [9.40176, -1.178658, 12.760597], [8.807466, 2.788035, 12.744253], [11.101905, 1.097111, 12.755295], [9.689793, -3.287059, 10.689113], [9.130536, 0.783847, 10.634467], [2.667968, 1.948282, 10.687775], [10.887278, 3.115119, 10.677511], [4.451474, 4.290732, 10.678275], [8.855547, 2.83258, 8.65909], [2.51149, 3.973853, 8.589778], [4.770818, 2.218237, 8.654718], [4.135184, 6.295019, 8.587253], [9.405107, -1.242404, 8.550019], [10.787692, 3.25674, 6.592875], [4.302182, 4.412505, 6.190851], [6.808232, 2.442558, 6.368462], [9.360831, 0.81866, 6.549613], [2.819252, 1.883291, 6.59868], [4.647436, -0.603031, 17.230409], [10.509977, 5.267285, 16.860842], [7.54082, -0.461878, 17.189052], [1.808736, -0.506669, 17.21973], [7.501653, 5.292074, 17.205668], [6.05607, 0.968718, 19.182995], [8.991967, -2.001638, 19.18739], [6.096249, 6.762918, 19.280978], [9.027035, 3.907069, 19.20154], [9.066236, 6.752061, 19.188185], [5.778721, 3.014981, 0.011986], [7.571122, 5.327613, 21.270115], [4.632377, -0.492279, 21.244266], [8.723507, 5.914057, 0.007653], [5.772738, 0.091776, -0.001133], [7.338017, 4.449364, 2.107601], [4.317344, -1.359164, 2.062803], [4.239437, 1.509427, 2.066217], [7.247428, -1.355423, 2.001496], [4.379718, 7.465492, 2.052534], [8.729803, 6.030773, 4.126582], [5.791453, 0.147439, 4.051412], [11.631402, 5.958553, 4.088822], [5.838908, 5.888411, 4.037663], [2.90941, 0.040123, 4.425584], [8.547913, 4.821941, 14.756691], [5.068701, 0.276423, 14.726566], [7.291879, -1.561446, 14.73302], [9.609807, -3.222179, 14.715566], [6.151337, 6.688818, 15.080822], [10.54651, 5.171966, 12.665868], [7.108498, 0.49432, 12.736772], [6.489878, 4.622351, 12.745946], [2.96449, -0.114346, 12.767125], [5.251803, -1.833438, 12.772771], [6.79877, 2.508406, 10.649218], [6.174475, 6.614175, 10.686803], [8.51966, 4.854933, 10.690396], [5.038198, 0.173634, 10.696004], [7.375821, -1.534464, 10.688825], [2.966837, -0.107084, 8.687947], [5.340883, -1.880034, 8.673394], [10.607933, 5.237353, 8.621522], [7.100826, 0.411359, 8.547673], [6.449353, 4.539483, 8.598823], [4.967356, 0.044865, 6.630964], [7.427719, -1.447009, 6.23671], [3.917319, 8.348208, 6.55433], [6.186955, 6.56462, 6.625907], [8.543339, 4.947797, 6.610613]]}}, {"cell": "Σ5(100) twist boundary with one Pb", "site": "in place of one Au, 0.5 Å from site 3, 12 neighbours at 2.85–3.30 Å and the next at 3.82", "energy_from_the_grain_eV": -0.243, "k_mesh": [4, 4, 2], "energy_eV": -1315104.0270194456, "stress_GPa": [[0.9157, 0.0114, 0.0909], [0.0114, 0.6113, -0.3688], [0.0909, -0.3688, -0.5495]], "total_site_moment_bohr_magnetons": 0.0, "start_made_by": "relaxation in the learned potential PET-OMat", "start_angstrom": {"symbols": ["Au", "Au", "Au", "Au", "Au", "Au", "Au", "Au", "Au", "Au", "Au", "Au", "Au", "Au", "Au", "Au", "Au", "Au", "Au", "Au", "Au", "Au", "Au", "Au", "Au", "Au", "Au", "Au", "Au", "Au", "Au", "Au", "Au", "Au", "Au", "Au", "Au", "Au", "Au", "Au", "Au", "Au", "Au", "Au", "Au", "Au", "Au", "Au", "Au", "Au", "Au", "Au", "Au", "Au", "Au", "Au", "Au", "Au", "Au", "Au", "Au", "Au", "Au", "Au", "Au", "Au", "Au", "Au", "Au", "Pb", "Au", "Au", "Au", "Au", "Au", "Au", "Au", "Au", "Au", "Au", "Au", "Au", "Au", "Au", "Au", "Au", "Au", "Au", "Au", "Au", "Au", "Au", "Au", "Au", "Au", "Au", "Au", "Au", "Au", "Au"], "cell": [[8.748961, -2.91632, 0.0], [2.91632, 8.748961, 0.0], [1.749792, -0.583264, 21.268301]], "positions": [[10.659177, 2.111868, 17.109877], [4.715362, 2.273186, 16.863081], [4.799836, 5.17253, 17.226507], [7.72404, 2.217911, 17.168703], [10.516747, -0.760672, 17.191663], [12.046844, 3.62864, 19.167325], [6.21864, 3.587152, 19.209148], [9.155048, 0.76286, 19.242144], [3.342709, 0.749975, 19.157951], [3.34275, 3.614075, 19.161087], [0.156723, -0.174837, 0.019112], [10.623914, -0.744962, 21.231096], [10.579294, 2.171544, 21.242923], [3.000204, 2.733012, 0.001192], [3.027655, 5.649556, 0.01432], [1.558028, 1.347524, 2.112427], [10.208704, 1.350177, 2.051264], [10.263829, 4.193793, 2.010829], [4.443062, 4.122394, 2.063091], [7.351649, 1.25412, 2.069993], [2.922248, 2.926949, 4.087568], [2.832028, 5.684126, 4.143986], [5.714988, 2.41054, 4.128007], [8.776227, -0.159307, 4.165912], [8.651005, 2.756456, 4.34021], [2.686805, 2.132832, 14.675516], [10.793018, 3.361702, 14.712928], [4.278792, 4.45856, 14.694737], [6.648504, 2.819114, 14.759325], [9.05239, 0.898385, 15.035313], [4.66074, 2.472891, 12.640466], [4.100788, 6.575905, 12.750737], [9.315285, -0.990319, 12.740823], [8.696421, 3.02348, 12.718174], [11.00018, 1.333087, 12.711784], [9.583867, -3.017872, 10.647108], [8.98712, 1.055496, 10.652093], [2.575226, 2.229522, 10.651702], [10.746887, 3.390144, 10.660822], [4.314458, 4.564644, 10.667958], [8.694107, 3.141101, 8.64381], [2.280922, 4.318457, 8.587796], [4.624106, 2.582486, 8.584288], [3.989671, 6.5943, 8.588028], [9.21159, -0.931392, 8.626019], [10.603836, 3.577472, 6.519449], [4.165775, 4.576805, 6.387364], [6.705409, 2.951143, 6.586379], [8.994528, 1.120997, 6.576355], [2.50125, 2.236282, 6.665994], [4.798589, -0.783593, 17.145202], [10.555213, 5.207951, 16.845992], [7.695022, -0.625334, 17.212927], [1.892595, -0.727066, 17.191527], [7.609273, 5.091181, 17.211837], [6.176255, 0.753867, 19.152523], [9.150675, -2.238762, 19.174095], [6.244917, 6.559541, 19.288074], [9.208379, 3.658026, 19.104365], [9.193435, 6.534459, 19.15076], [5.899237, 2.708561, 0.00374], [7.721645, 5.005391, 21.223168], [4.798306, -0.765706, 21.231189], [8.904598, 5.618902, -0.092102], [5.963373, -0.165363, -0.068239], [7.303913, 4.101598, 2.088609], [4.609032, -1.748902, 1.918549], [4.387699, 1.118856, 2.068164], [7.45595, -1.616874, 1.999137], [4.697383, 7.088918, 2.411299], [8.820811, 5.576007, 3.99699], [5.813972, -0.379449, 4.090331], [11.586487, 5.713526, 4.166086], [6.084865, 5.167816, 4.472609], [2.898812, 0.183344, 4.580406], [8.503156, 5.047428, 14.68179], [4.973122, 0.43369, 14.725523], [7.213307, -1.392967, 14.692524], [9.592112, -3.022985, 14.766299], [6.140364, 6.734582, 15.04634], [10.490045, 5.386345, 12.641713], [7.022151, 0.741666, 12.755723], [6.388821, 4.854833, 12.74028], [2.874209, 0.106583, 12.713965], [5.17139, -1.576587, 12.721767], [6.669445, 2.832915, 10.649091], [6.078106, 6.889409, 10.657175], [8.395868, 5.168721, 10.653687], [4.941601, 0.487642, 10.650328], [7.234651, -1.257088, 10.680543], [2.899809, 0.195933, 8.65373], [5.226092, -1.465889, 8.569267], [10.416661, 5.498644, 8.615179], [6.936705, 0.807889, 8.549254], [6.302741, 4.92653, 8.609587], [4.948822, 0.62671, 6.505036], [7.262896, -1.295514, 6.326368], [3.774099, 8.674182, 6.67478], [6.040096, 6.965129, 6.538627], [8.311379, 5.263355, 6.628234]]}, "relaxed_by_dft_angstrom": {"symbols": ["Au", "Au", "Au", "Au", "Au", "Au", "Au", "Au", "Au", "Au", "Au", "Au", "Au", "Au", "Au", "Au", "Au", "Au", "Au", "Au", "Au", "Au", "Au", "Au", "Au", "Au", "Au", "Au", "Au", "Au", "Au", "Au", "Au", "Au", "Au", "Au", "Au", "Au", "Au", "Au", "Au", "Au", "Au", "Au", "Au", "Au", "Au", "Au", "Au", "Au", "Au", "Au", "Au", "Au", "Au", "Au", "Au", "Au", "Au", "Au", "Au", "Au", "Au", "Au", "Au", "Au", "Au", "Au", "Au", "Pb", "Au", "Au", "Au", "Au", "Au", "Au", "Au", "Au", "Au", "Au", "Au", "Au", "Au", "Au", "Au", "Au", "Au", "Au", "Au", "Au", "Au", "Au", "Au", "Au", "Au", "Au", "Au", "Au", "Au", "Au"], "cell": [[8.748961, -2.91632, 0.0], [2.91632, 8.748961, 0.0], [1.749792, -0.583264, 21.268301]], "positions": [[10.656456, 2.120212, 17.116173], [4.717031, 2.268639, 16.866451], [4.795548, 5.176264, 17.222078], [7.717059, 2.212774, 17.176629], [10.513934, -0.756072, 17.192271], [12.047636, 3.625671, 19.175538], [6.209807, 3.586626, 19.206985], [9.1526, 0.755663, 19.242895], [3.339885, 0.752165, 19.153712], [3.34083, 3.611715, 19.163148], [0.155385, -0.173625, 0.016058], [10.615501, -0.750592, 21.230496], [10.58447, 2.166866, 21.243764], [3.002103, 2.739422, 0.00409], [3.028523, 5.658267, 0.021313], [1.554544, 1.343787, 2.113745], [10.215615, 1.342689, 2.049366], [10.267712, 4.185929, 2.021004], [4.460426, 4.142611, 2.047614], [7.361819, 1.260373, 2.068518], [2.94752, 2.918214, 4.071558], [2.837363, 5.672098, 4.134633], [5.734245, 2.428984, 4.114597], [8.785874, -0.165834, 4.161408], [8.65925, 2.767669, 4.354487], [2.687306, 2.134608, 14.677379], [10.791047, 3.367425, 14.709959], [4.273858, 4.464372, 14.693429], [6.646016, 2.825906, 14.762694], [9.047418, 0.913062, 15.038825], [4.659347, 2.484487, 12.640504], [4.095567, 6.583405, 12.749354], [9.309972, -0.978113, 12.735791], [8.69353, 3.031545, 12.718465], [10.991343, 1.334809, 12.715691], [9.587609, -3.019254, 10.642848], [8.984945, 1.055067, 10.653881], [2.579029, 2.231907, 10.650338], [10.748087, 3.392426, 10.659524], [4.315235, 4.567183, 10.674403], [8.700674, 3.131589, 8.648817], [2.28452, 4.306014, 8.592132], [4.629444, 2.584751, 8.577755], [3.999289, 6.580304, 8.588573], [9.221218, -0.942527, 8.624202], [10.617133, 3.557178, 6.52464], [4.170201, 4.575971, 6.390027], [6.719372, 2.911342, 6.587763], [9.001324, 1.105956, 6.581564], [2.496658, 2.232282, 6.648432], [4.794289, -0.788477, 17.144808], [10.558737, 5.203147, 16.849353], [7.689423, -0.630273, 17.214864], [1.888994, -0.72494, 17.18846], [7.60503, 5.084386, 17.208444], [6.176137, 0.748224, 19.159308], [9.138427, -2.243492, 19.170035], [6.240824, 6.554443, 19.28713], [9.204218, 3.659438, 19.11031], [9.184202, 6.530324, 19.15949], [5.911583, 2.720308, -0.002633], [7.712912, 5.015574, 21.230299], [4.782434, -0.762517, 21.234929], [8.901776, 5.619833, -0.078119], [5.956782, -0.158247, -0.065018], [7.324629, 4.113312, 2.087133], [4.592493, -1.723122, 1.913311], [4.386365, 1.138474, 2.058677], [7.451655, -1.626965, 1.99335], [4.710588, 7.108741, 2.46685], [8.798956, 5.617808, 3.99132], [5.822222, -0.352888, 4.078723], [11.558203, 5.706103, 4.176535], [6.07247, 5.176827, 4.463369], [2.887527, 0.164067, 4.58788], [8.507299, 5.051921, 14.68282], [4.963699, 0.436031, 14.72259], [7.205323, -1.381507, 14.691176], [9.587803, -3.00979, 14.762963], [6.133721, 6.740055, 15.043988], [10.489452, 5.400761, 12.63774], [7.013459, 0.746678, 12.760061], [6.386514, 4.862161, 12.739783], [2.871421, 0.116769, 12.710113], [5.163073, -1.577504, 12.717185], [6.669323, 2.825267, 10.649473], [6.076364, 6.890254, 10.650122], [8.399774, 5.164071, 10.654219], [4.936176, 0.485103, 10.651529], [7.231522, -1.255829, 10.675926], [2.906808, 0.198269, 8.648534], [5.226623, -1.491777, 8.564207], [10.428283, 5.498838, 8.607316], [6.93428, 0.785862, 8.557631], [6.312624, 4.90898, 8.609568], [4.943092, 0.620684, 6.501556], [7.259704, -1.296587, 6.324493], [3.785725, 8.652408, 6.670765], [6.061597, 6.95554, 6.545765], [8.324656, 5.22293, 6.614577]]}}], "run_times": ["r²SCAN equation of state in the DFT code (1 atoms): 14 s on 16 vCPUs (Intel Xeon).", "vibrations with the learned potential PET-OMat (108 atoms): 68 s on 16 vCPUs (Intel Xeon).", "search for sites, and vibrations, with the learned potential PET-OMat, 4 runs (96 to 108 atoms): 79 to 306 s each on 16 vCPUs (AMD EPYC).", "r²SCAN relaxation, 7 runs (96 to 108 atoms): 155 to 470 s each on 16 vCPUs (AMD EPYC, Intel Xeon).", "search for the boundary's structure with the learned potential PET-OMat, 3 runs (96 to 100 atoms): 54 to 71 s each on 16 vCPUs (AMD EPYC, Intel Xeon).", "r²SCAN relaxation, 7 runs (96 to 100 atoms): 173 to 408 s each on 60 vCPUs (AMD EPYC)."]}